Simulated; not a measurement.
{"series": "Single H atoms in oxygen vacancies in amorphous Ga–Sn oxides", "what_changes": "Sn's share of the cations, with the O that keeps every cation fully oxidised, and the cells' size and rate of cooling where the members' names differ in them. Size alone can do as much as a cation, since In-rich cells of 60 metal atoms quenched 2 to 3% denser than those of 72. Films of In, Ga and Zn alone, but for In₂O₃ in its smaller cells, were quenched by another version of the learned potential", "about": "These values are gathered from the members' own records, and the series may have further members that aren't given here. A pair of members is compared in the methods that have both. The methods disagree on it if two put it in opposite orders, each by more than any stated margin, and it's otherwise too close to tell if one is within that margin. Signs are counted likewise. A percentage is null where the mean size is within the margin. Agreement between methods doesn't show that they're right.", "quantities": [{"quantity": "the share of sites that aren't at charge +1 with the Fermi level at the conduction edge, before any hop, in %", "methods_and_checks": [{"for": ["Ga₂O₃, in cells of 180 atoms, cooled at 10 K/ps"], "about": "Plane-wave PAW DFT, in periodic amorphous cells of about 72 metal atoms that a learned potential quenched and r²SCAN relaxed. r²SCAN found the structures, and the hybrids are single points there. DD-PBE0 has 1/ε∞ of exact exchange, and HISS is a double range-separated hybrid. \"HSE06, relaxed\" is no single point, but has each structure converged again in HSE06. At each charge DFT relaxed starting structures about the site, and for a full shell that stayed there a learned potential proposed more. The lowest form at the site was taken, which needn't be the lowest in the cell. Where hops were searched, it then settled, step by step, into any lower minimum that it reaches with its electrons kept, either over less than 0.2 eV or, if that minimum is no hop away, by a way no higher than its lowest hop. Values are for the settled form unless they say otherwise. Only forms with the H on metal were searched, and a hydroxyl beside trapped electrons may lie lower. Further electrons count as the defect's if a metal within 4.2 Å of the H has a good share of them, so their trap may be a new bond beside it. Some starts at −1 moved metals or an O by 1 to 3 Å to make room for one, and how fast such a form arises is unknown. The learned potential followed up only the first round of those starts, and only where that gave a new or lower form. A formation energy has the Fermi level at the conduction edge, counts O from ½O₂ and H from ½H₂ at rest, and has Kumagai and Oba's correction for a charge's images. A level (q/q′) is the Fermi level at which those charges tie. Levels are counted from the same method's conduction edge in the perfect cell, with its atoms at rest, so a negative one is in the gap and a positive one in the band. A site that traps nothing in r²SCAN counts as a donor in the hybrids too, in which no search was made. From each method's conduction edge, 29 levels lay on average 0.57 eV higher in r²SCAN than in the RPA with G₀W₀'s edge, and 0.40 higher in HSE06 (19 and 14% of G₀W₀'s gap). DD-PBE0's and HISS's differed from the RPA's by 2 and 5% of it (root mean squares), though their gaps are 17% wider. In a larger sample r²SCAN's offset from the RPA was about 60% greater in Ga₂O₃ than in In-rich films, and HSE06's 35% (from seven and eight levels), so both probably understate a fall in levels with Ga. Shallow forms may ionise in a larger cell, and are commonest in films with little Ga. We found no measured thermodynamic level or formation energy of this defect in an amorphous film, so those and their trends with composition are unchecked. In crystalline ZnO, r²SCAN makes H on an O site a shallow donor, as is observed. Five of hydrogen's harmonic wavenumbers in crystalline ZnO and In₂O₃ were 5.3% from measured ones in r²SCAN (root mean square, with the stretches' anharmonicity taken out), which just misses our bar of 5%. This defect's two were 8% low and 5% high. HSE06's gap of amorphous InGaZnO₄ is 21% under measured ones, and DD-PBE0's and HISS's are 8 to 9% over."}, {"for": ["Ga:Sn = 1:1, in cells of 154 atoms, cooled at 30 K/ps", "SnO₂, in cells of 156 atoms, cooled at 30 K/ps"], "about": "Plane-wave PAW DFT, in periodic amorphous cells of 52 to 72 metal atoms that a learned potential quenched and r²SCAN relaxed. r²SCAN found the structures, and the hybrids are single points there. DD-PBE0 has 1/ε∞ of exact exchange, and HISS is a double range-separated hybrid. \"HSE06, relaxed\" is no single point, but has each structure converged again in HSE06. At each charge DFT relaxed starting structures about the site, and for a full shell that stayed there a learned potential proposed more. The lowest form at the site was taken, which needn't be the lowest in the cell. Where hops were searched, it then settled, step by step, into any lower minimum that it reaches with its electrons kept, either over less than 0.2 eV or, if that minimum is no hop away, by a way no higher than its lowest hop. Values are for the settled form unless they say otherwise. Only forms with the H on metal were searched, and a hydroxyl beside trapped electrons may lie lower, as one did by 1.1 eV in r²SCAN in a cell of amorphous SnO₂. Further electrons count as the defect's if a metal within 4.2 Å of the H has a good share of them, so their trap may be a new bond beside it. Some starts at −1 moved metals, an O or the H by 1 to 3 Å to make room for one, and how fast such a form arises is unknown. The learned potential followed up only the first round of those starts, and only where that gave a new or lower form. A formation energy has the Fermi level at the conduction edge, counts O from ½O₂ and H from ½H₂ at rest, and has Kumagai and Oba's correction for a charge's images. A level (q/q′) is the Fermi level at which those charges tie. Levels are counted from the same method's conduction edge in the perfect cell, with its atoms at rest, so a negative one is in the gap and a positive one in the band. A site that traps nothing in r²SCAN counts as a donor in the hybrids too, in which no search was made. A random sample of defects was repeated, across some tens of amorphous oxides of In or Sn with various other cations. From each method's conduction edge, 136 levels lay on average 0.53 eV higher in r²SCAN than in the RPA with G₀W₀'s edge, and 0.38 higher in HSE06 (20 and 14% of G₀W₀'s gap). DD-PBE0's and HISS's differed from the RPA's by 2 and 4% of it (root mean squares), though their gaps are 19 and 23% wider. None of those was a one-electron level, or that of a hydroxyl's own search. Shallow forms may ionise in a larger cell. Nothing that this method gives for defects in this film has been checked against measurements. Against six measured amorphous oxides with Sn or Mg, HSE06's gaps were on average 31% too narrow, and HISS's and DD-PBE0's 12 and 15% off (root mean squares). What follows is of the same method in oxides of In, Ga and Zn alone. We found no measured thermodynamic level or formation energy of this defect in an amorphous film, so those and their trends with composition are unchecked. In crystalline ZnO, r²SCAN makes H on an O site a shallow donor, as is observed. Five of hydrogen's harmonic wavenumbers in crystalline ZnO and In₂O₃ were 5.3% from measured ones in r²SCAN (root mean square, with the stretches' anharmonicity taken out), which just misses our bar of 5%. This defect's two were 8% low and 5% high. HSE06's gap of amorphous InGaZnO₄ is 21% under measured ones, and DD-PBE0's and HISS's are 8 to 9% over."}], "members": [{"member": "Ga₂O₃, in cells of 180 atoms, cooled at 10 K/ps", "note": "Of 24 sites.", "r²SCAN": 17.0, "HSE06": 46.0, "DD-PBE0": 92.0, "HISS": 88.0}, {"member": "Ga:Sn = 1:1, in cells of 154 atoms, cooled at 30 K/ps", "note": "Of 6 sites.", "r²SCAN": 0.0, "HSE06": 0.0, "DD-PBE0": 50.0, "HISS": 17.0}, {"member": "SnO₂, in cells of 156 atoms, cooled at 30 K/ps", "note": "Of 12 sites.", "r²SCAN": 0.0, "HSE06": 0.0, "DD-PBE0": 0.0, "HISS": 0.0}], "agreement": {"margin": 29.0, "all methods": {"on_each_member's_sign": {"agree": 0, "disagree": 0, "too_close_to_tell": 3}, "on_each_pair's_order": {"agree": 0, "disagree": 0, "too_close_to_tell": 3}}, "HSE06 against r²SCAN": {"on_each_member's_sign": {"agree": 0, "disagree": 0, "too_close_to_tell": 3}, "on_each_pair's_order": {"agree": 0, "disagree": 0, "too_close_to_tell": 3}, "mean_difference": 9.67, "mean_absolute_difference_as_percent_of_the_mean_size": null, "mean_absolute_difference_in_changes_between_members_as_percent_of_their_mean_size": null}, "DD-PBE0 against r²SCAN": {"on_each_member's_sign": {"agree": 0, "disagree": 0, "too_close_to_tell": 3}, "on_each_pair's_order": {"agree": 0, "disagree": 0, "too_close_to_tell": 3}, "mean_difference": 41.7, "mean_absolute_difference_as_percent_of_the_mean_size": null, "mean_absolute_difference_in_changes_between_members_as_percent_of_their_mean_size": null}, "HISS against r²SCAN": {"on_each_member's_sign": {"agree": 0, "disagree": 0, "too_close_to_tell": 3}, "on_each_pair's_order": {"agree": 0, "disagree": 0, "too_close_to_tell": 3}, "mean_difference": 29.3, "mean_absolute_difference_as_percent_of_the_mean_size": null, "mean_absolute_difference_in_changes_between_members_as_percent_of_their_mean_size": null}}}, {"quantity": "the mean over sites of the level (+1/−1) from the conduction edge, in eV", "methods_and_checks": [{"for": ["Ga₂O₃, in cells of 180 atoms, cooled at 10 K/ps"], "about": "Plane-wave PAW DFT, in periodic amorphous cells of about 72 metal atoms that a learned potential quenched and r²SCAN relaxed. r²SCAN found the structures, and the hybrids are single points there. DD-PBE0 has 1/ε∞ of exact exchange, and HISS is a double range-separated hybrid. \"HSE06, relaxed\" is no single point, but has each structure converged again in HSE06. At each charge DFT relaxed starting structures about the site, and for a full shell that stayed there a learned potential proposed more. The lowest form at the site was taken, which needn't be the lowest in the cell. Where hops were searched, it then settled, step by step, into any lower minimum that it reaches with its electrons kept, either over less than 0.2 eV or, if that minimum is no hop away, by a way no higher than its lowest hop. Values are for the settled form unless they say otherwise. Only forms with the H on metal were searched, and a hydroxyl beside trapped electrons may lie lower. Further electrons count as the defect's if a metal within 4.2 Å of the H has a good share of them, so their trap may be a new bond beside it. Some starts at −1 moved metals or an O by 1 to 3 Å to make room for one, and how fast such a form arises is unknown. The learned potential followed up only the first round of those starts, and only where that gave a new or lower form. A formation energy has the Fermi level at the conduction edge, counts O from ½O₂ and H from ½H₂ at rest, and has Kumagai and Oba's correction for a charge's images. A level (q/q′) is the Fermi level at which those charges tie. Levels are counted from the same method's conduction edge in the perfect cell, with its atoms at rest, so a negative one is in the gap and a positive one in the band. A site that has no such form, as one that traps nothing, has no value. Two sites of a cell that give the same values, as where they lead to one form, count once. The methods share their sites, so they can agree on a difference that is only the sites' scatter, and the margin is only about one standard error of a difference. From each method's conduction edge, 29 levels lay on average 0.57 eV higher in r²SCAN than in the RPA with G₀W₀'s edge, and 0.40 higher in HSE06 (19 and 14% of G₀W₀'s gap). DD-PBE0's and HISS's differed from the RPA's by 2 and 5% of it (root mean squares), though their gaps are 17% wider. In a larger sample r²SCAN's offset from the RPA was about 60% greater in Ga₂O₃ than in In-rich films, and HSE06's 35% (from seven and eight levels), so both probably understate a fall in levels with Ga. Shallow forms may ionise in a larger cell, and are commonest in films with little Ga. We found no measured thermodynamic level or formation energy of this defect in an amorphous film, so those and their trends with composition are unchecked. In crystalline ZnO, r²SCAN makes H on an O site a shallow donor, as is observed. Five of hydrogen's harmonic wavenumbers in crystalline ZnO and In₂O₃ were 5.3% from measured ones in r²SCAN (root mean square, with the stretches' anharmonicity taken out), which just misses our bar of 5%. This defect's two were 8% low and 5% high. HSE06's gap of amorphous InGaZnO₄ is 21% under measured ones, and DD-PBE0's and HISS's are 8 to 9% over."}, {"for": ["Ga:Sn = 1:1, in cells of 154 atoms, cooled at 30 K/ps", "SnO₂, in cells of 156 atoms, cooled at 30 K/ps"], "about": "Plane-wave PAW DFT, in periodic amorphous cells of 52 to 72 metal atoms that a learned potential quenched and r²SCAN relaxed. r²SCAN found the structures, and the hybrids are single points there. DD-PBE0 has 1/ε∞ of exact exchange, and HISS is a double range-separated hybrid. \"HSE06, relaxed\" is no single point, but has each structure converged again in HSE06. At each charge DFT relaxed starting structures about the site, and for a full shell that stayed there a learned potential proposed more. The lowest form at the site was taken, which needn't be the lowest in the cell. Where hops were searched, it then settled, step by step, into any lower minimum that it reaches with its electrons kept, either over less than 0.2 eV or, if that minimum is no hop away, by a way no higher than its lowest hop. Values are for the settled form unless they say otherwise. Only forms with the H on metal were searched, and a hydroxyl beside trapped electrons may lie lower, as one did by 1.1 eV in r²SCAN in a cell of amorphous SnO₂. Further electrons count as the defect's if a metal within 4.2 Å of the H has a good share of them, so their trap may be a new bond beside it. Some starts at −1 moved metals, an O or the H by 1 to 3 Å to make room for one, and how fast such a form arises is unknown. The learned potential followed up only the first round of those starts, and only where that gave a new or lower form. A formation energy has the Fermi level at the conduction edge, counts O from ½O₂ and H from ½H₂ at rest, and has Kumagai and Oba's correction for a charge's images. A level (q/q′) is the Fermi level at which those charges tie. Levels are counted from the same method's conduction edge in the perfect cell, with its atoms at rest, so a negative one is in the gap and a positive one in the band. A site that has no such form, as one that traps nothing, has no value. Two sites of a cell that give the same values, as where they lead to one form, count once. The methods share their sites, so they can agree on a difference that is only the sites' scatter, and the margin is only about one standard error of a difference. A random sample of defects was repeated, across some tens of amorphous oxides of In or Sn with various other cations. From each method's conduction edge, 136 levels lay on average 0.53 eV higher in r²SCAN than in the RPA with G₀W₀'s edge, and 0.38 higher in HSE06 (20 and 14% of G₀W₀'s gap). DD-PBE0's and HISS's differed from the RPA's by 2 and 4% of it (root mean squares), though their gaps are 19 and 23% wider. None of those was a one-electron level, or that of a hydroxyl's own search. Shallow forms may ionise in a larger cell. Nothing that this method gives for defects in this film has been checked against measurements. Against six measured amorphous oxides with Sn or Mg, HSE06's gaps were on average 31% too narrow, and HISS's and DD-PBE0's 12 and 15% off (root mean squares). What follows is of the same method in oxides of In, Ga and Zn alone. We found no measured thermodynamic level or formation energy of this defect in an amorphous film, so those and their trends with composition are unchecked. In crystalline ZnO, r²SCAN makes H on an O site a shallow donor, as is observed. Five of hydrogen's harmonic wavenumbers in crystalline ZnO and In₂O₃ were 5.3% from measured ones in r²SCAN (root mean square, with the stretches' anharmonicity taken out), which just misses our bar of 5%. This defect's two were 8% low and 5% high. HSE06's gap of amorphous InGaZnO₄ is 21% under measured ones, and DD-PBE0's and HISS's are 8 to 9% over."}], "members": [{"member": "Ga₂O₃, in cells of 180 atoms, cooled at 10 K/ps", "note": "Over 24 of 24 sites, with a standard error of about 0.06.", "r²SCAN": 0.25, "HSE06": 0.0, "DD-PBE0": -0.53, "HISS": -0.37, "HSE06, relaxed": -0.03}, {"member": "Ga:Sn = 1:1, in cells of 154 atoms, cooled at 30 K/ps", "note": "Over 6 of 6 sites, with a standard error of about 0.09. At 2 of those 6 sites it rests on a form that is shallow in r²SCAN, with a filled level over the conduction edge or within 0.3 eV of it, and half or more of such forms ionised in a larger cell of an In–Ga–Zn oxide.", "r²SCAN": 0.59, "HSE06": 0.39, "DD-PBE0": -0.02, "HISS": 0.08, "HSE06, relaxed": 0.33}, {"member": "SnO₂, in cells of 156 atoms, cooled at 30 K/ps", "note": "Over 12 of 12 sites, with a standard error of about 0.14. At 3 of the film's sites the form at charge −1 lies over 1 eV above another trap that its search found, and such sites raise the mean. At 6 of those 12 sites it rests on a form that is shallow in r²SCAN, with a filled level over the conduction edge or within 0.3 eV of it, and half or more of such forms ionised in a larger cell of an In–Ga–Zn oxide."}]}, {"quantity": "the mean over sites of the level (+1/−1) from the conduction edge once each charge has made the most downhill of its lowest few hops, if any, in eV", "methods_and_checks": [{"for": ["Ga₂O₃, in cells of 180 atoms, cooled at 10 K/ps"], "about": "Plane-wave PAW DFT, in periodic amorphous cells of about 72 metal atoms that a learned potential quenched and r²SCAN relaxed. r²SCAN found the structures, and the hybrids are single points there. DD-PBE0 has 1/ε∞ of exact exchange, and HISS is a double range-separated hybrid. \"HSE06, relaxed\" is no single point, but has each structure converged again in HSE06. At each charge DFT relaxed starting structures about the site, and for a full shell that stayed there a learned potential proposed more. The lowest form at the site was taken, which needn't be the lowest in the cell. Where hops were searched, it then settled, step by step, into any lower minimum that it reaches with its electrons kept, either over less than 0.2 eV or, if that minimum is no hop away, by a way no higher than its lowest hop. Values are for the settled form unless they say otherwise. Only forms with the H on metal were searched, and a hydroxyl beside trapped electrons may lie lower. Further electrons count as the defect's if a metal within 4.2 Å of the H has a good share of them, so their trap may be a new bond beside it. Some starts at −1 moved metals or an O by 1 to 3 Å to make room for one, and how fast such a form arises is unknown. The learned potential followed up only the first round of those starts, and only where that gave a new or lower form. A formation energy has the Fermi level at the conduction edge, counts O from ½O₂ and H from ½H₂ at rest, and has Kumagai and Oba's correction for a charge's images. A level (q/q′) is the Fermi level at which those charges tie. Levels are counted from the same method's conduction edge in the perfect cell, with its atoms at rest, so a negative one is in the gap and a positive one in the band. A site that has no such form, as one that traps nothing, has no value. Two sites of a cell that give the same values, as where they lead to one form, count once. The methods share their sites, so they can agree on a difference that is only the sites' scatter, and the margin is only about one standard error of a difference. From each method's conduction edge, 29 levels lay on average 0.57 eV higher in r²SCAN than in the RPA with G₀W₀'s edge, and 0.40 higher in HSE06 (19 and 14% of G₀W₀'s gap). DD-PBE0's and HISS's differed from the RPA's by 2 and 5% of it (root mean squares), though their gaps are 17% wider. In a larger sample r²SCAN's offset from the RPA was about 60% greater in Ga₂O₃ than in In-rich films, and HSE06's 35% (from seven and eight levels), so both probably understate a fall in levels with Ga. Shallow forms may ionise in a larger cell, and are commonest in films with little Ga. We found no measured thermodynamic level or formation energy of this defect in an amorphous film, so those and their trends with composition are unchecked. In crystalline ZnO, r²SCAN makes H on an O site a shallow donor, as is observed. Five of hydrogen's harmonic wavenumbers in crystalline ZnO and In₂O₃ were 5.3% from measured ones in r²SCAN (root mean square, with the stretches' anharmonicity taken out), which just misses our bar of 5%. This defect's two were 8% low and 5% high. HSE06's gap of amorphous InGaZnO₄ is 21% under measured ones, and DD-PBE0's and HISS's are 8 to 9% over."}, {"for": ["Ga:Sn = 1:1, in cells of 154 atoms, cooled at 30 K/ps", "SnO₂, in cells of 156 atoms, cooled at 30 K/ps"], "about": "Plane-wave PAW DFT, in periodic amorphous cells of 52 to 72 metal atoms that a learned potential quenched and r²SCAN relaxed. r²SCAN found the structures, and the hybrids are single points there. DD-PBE0 has 1/ε∞ of exact exchange, and HISS is a double range-separated hybrid. \"HSE06, relaxed\" is no single point, but has each structure converged again in HSE06. At each charge DFT relaxed starting structures about the site, and for a full shell that stayed there a learned potential proposed more. The lowest form at the site was taken, which needn't be the lowest in the cell. Where hops were searched, it then settled, step by step, into any lower minimum that it reaches with its electrons kept, either over less than 0.2 eV or, if that minimum is no hop away, by a way no higher than its lowest hop. Values are for the settled form unless they say otherwise. Only forms with the H on metal were searched, and a hydroxyl beside trapped electrons may lie lower, as one did by 1.1 eV in r²SCAN in a cell of amorphous SnO₂. Further electrons count as the defect's if a metal within 4.2 Å of the H has a good share of them, so their trap may be a new bond beside it. Some starts at −1 moved metals, an O or the H by 1 to 3 Å to make room for one, and how fast such a form arises is unknown. The learned potential followed up only the first round of those starts, and only where that gave a new or lower form. A formation energy has the Fermi level at the conduction edge, counts O from ½O₂ and H from ½H₂ at rest, and has Kumagai and Oba's correction for a charge's images. A level (q/q′) is the Fermi level at which those charges tie. Levels are counted from the same method's conduction edge in the perfect cell, with its atoms at rest, so a negative one is in the gap and a positive one in the band. A site that has no such form, as one that traps nothing, has no value. Two sites of a cell that give the same values, as where they lead to one form, count once. The methods share their sites, so they can agree on a difference that is only the sites' scatter, and the margin is only about one standard error of a difference. A random sample of defects was repeated, across some tens of amorphous oxides of In or Sn with various other cations. From each method's conduction edge, 136 levels lay on average 0.53 eV higher in r²SCAN than in the RPA with G₀W₀'s edge, and 0.38 higher in HSE06 (20 and 14% of G₀W₀'s gap). DD-PBE0's and HISS's differed from the RPA's by 2 and 4% of it (root mean squares), though their gaps are 19 and 23% wider. None of those was a one-electron level, or that of a hydroxyl's own search. Shallow forms may ionise in a larger cell. Nothing that this method gives for defects in this film has been checked against measurements. Against six measured amorphous oxides with Sn or Mg, HSE06's gaps were on average 31% too narrow, and HISS's and DD-PBE0's 12 and 15% off (root mean squares). What follows is of the same method in oxides of In, Ga and Zn alone. We found no measured thermodynamic level or formation energy of this defect in an amorphous film, so those and their trends with composition are unchecked. In crystalline ZnO, r²SCAN makes H on an O site a shallow donor, as is observed. Five of hydrogen's harmonic wavenumbers in crystalline ZnO and In₂O₃ were 5.3% from measured ones in r²SCAN (root mean square, with the stretches' anharmonicity taken out), which just misses our bar of 5%. This defect's two were 8% low and 5% high. HSE06's gap of amorphous InGaZnO₄ is 21% under measured ones, and DD-PBE0's and HISS's are 8 to 9% over."}], "members": [{"member": "Ga₂O₃, in cells of 180 atoms, cooled at 10 K/ps", "note": "Over 24 of 24 sites, with a standard error of about 0.06.", "r²SCAN": 0.3, "HSE06": 0.06, "DD-PBE0": -0.47, "HISS": -0.31, "HSE06, relaxed": 0.03}, {"member": "Ga:Sn = 1:1, in cells of 154 atoms, cooled at 30 K/ps", "note": "Over 6 of 6 sites, with a standard error of about 0.18. At 2 of those 6 sites it rests on a form that is shallow in r²SCAN, with a filled level over the conduction edge or within 0.3 eV of it, and half or more of such forms ionised in a larger cell of an In–Ga–Zn oxide.", "r²SCAN": 0.73, "DD-PBE0": 0.17, "HISS": 0.26, "HSE06, relaxed": 0.51}, {"member": "SnO₂, in cells of 156 atoms, cooled at 30 K/ps", "note": "Over 10 of 12 sites, with a standard error of about 0.13. At 3 of the film's sites the form at charge −1 lies over 1 eV above another trap that its search found, and such sites raise the mean. At 6 of those 10 sites it rests on a form that is shallow in r²SCAN, with a filled level over the conduction edge or within 0.3 eV of it, and half or more of such forms ionised in a larger cell of an In–Ga–Zn oxide.", "DD-PBE0": 0.9}]}, {"quantity": "the mean over sites of the formation energy at charge +1, in eV", "methods_and_checks": [{"for": ["Ga₂O₃, in cells of 180 atoms, cooled at 10 K/ps"], "about": "Plane-wave PAW DFT, in periodic amorphous cells of about 72 metal atoms that a learned potential quenched and r²SCAN relaxed. r²SCAN found the structures, and the hybrids are single points there. DD-PBE0 has 1/ε∞ of exact exchange, and HISS is a double range-separated hybrid. \"HSE06, relaxed\" is no single point, but has each structure converged again in HSE06. At each charge DFT relaxed starting structures about the site, and for a full shell that stayed there a learned potential proposed more. The lowest form at the site was taken, which needn't be the lowest in the cell. Where hops were searched, it then settled, step by step, into any lower minimum that it reaches with its electrons kept, either over less than 0.2 eV or, if that minimum is no hop away, by a way no higher than its lowest hop. Values are for the settled form unless they say otherwise. Only forms with the H on metal were searched, and a hydroxyl beside trapped electrons may lie lower. Further electrons count as the defect's if a metal within 4.2 Å of the H has a good share of them, so their trap may be a new bond beside it. Some starts at −1 moved metals or an O by 1 to 3 Å to make room for one, and how fast such a form arises is unknown. The learned potential followed up only the first round of those starts, and only where that gave a new or lower form. A formation energy has the Fermi level at the conduction edge, counts O from ½O₂ and H from ½H₂ at rest, and has Kumagai and Oba's correction for a charge's images. A level (q/q′) is the Fermi level at which those charges tie. Levels are counted from the same method's conduction edge in the perfect cell, with its atoms at rest, so a negative one is in the gap and a positive one in the band. A site that has no such form, as one that traps nothing, has no value. Two sites of a cell that give the same values, as where they lead to one form, count once. The methods share their sites, so they can agree on a difference that is only the sites' scatter, and the margin is only about one standard error of a difference. From each method's conduction edge, 29 levels lay on average 0.57 eV higher in r²SCAN than in the RPA with G₀W₀'s edge, and 0.40 higher in HSE06 (19 and 14% of G₀W₀'s gap). DD-PBE0's and HISS's differed from the RPA's by 2 and 5% of it (root mean squares), though their gaps are 17% wider. In a larger sample r²SCAN's offset from the RPA was about 60% greater in Ga₂O₃ than in In-rich films, and HSE06's 35% (from seven and eight levels), so both probably understate a fall in levels with Ga. Shallow forms may ionise in a larger cell, and are commonest in films with little Ga. We found no measured thermodynamic level or formation energy of this defect in an amorphous film, so those and their trends with composition are unchecked. In crystalline ZnO, r²SCAN makes H on an O site a shallow donor, as is observed. Five of hydrogen's harmonic wavenumbers in crystalline ZnO and In₂O₃ were 5.3% from measured ones in r²SCAN (root mean square, with the stretches' anharmonicity taken out), which just misses our bar of 5%. This defect's two were 8% low and 5% high. HSE06's gap of amorphous InGaZnO₄ is 21% under measured ones, and DD-PBE0's and HISS's are 8 to 9% over."}, {"for": ["Ga:Sn = 1:1, in cells of 154 atoms, cooled at 30 K/ps", "SnO₂, in cells of 156 atoms, cooled at 30 K/ps"], "about": "Plane-wave PAW DFT, in periodic amorphous cells of 52 to 72 metal atoms that a learned potential quenched and r²SCAN relaxed. r²SCAN found the structures, and the hybrids are single points there. DD-PBE0 has 1/ε∞ of exact exchange, and HISS is a double range-separated hybrid. \"HSE06, relaxed\" is no single point, but has each structure converged again in HSE06. At each charge DFT relaxed starting structures about the site, and for a full shell that stayed there a learned potential proposed more. The lowest form at the site was taken, which needn't be the lowest in the cell. Where hops were searched, it then settled, step by step, into any lower minimum that it reaches with its electrons kept, either over less than 0.2 eV or, if that minimum is no hop away, by a way no higher than its lowest hop. Values are for the settled form unless they say otherwise. Only forms with the H on metal were searched, and a hydroxyl beside trapped electrons may lie lower, as one did by 1.1 eV in r²SCAN in a cell of amorphous SnO₂. Further electrons count as the defect's if a metal within 4.2 Å of the H has a good share of them, so their trap may be a new bond beside it. Some starts at −1 moved metals, an O or the H by 1 to 3 Å to make room for one, and how fast such a form arises is unknown. The learned potential followed up only the first round of those starts, and only where that gave a new or lower form. A formation energy has the Fermi level at the conduction edge, counts O from ½O₂ and H from ½H₂ at rest, and has Kumagai and Oba's correction for a charge's images. A level (q/q′) is the Fermi level at which those charges tie. Levels are counted from the same method's conduction edge in the perfect cell, with its atoms at rest, so a negative one is in the gap and a positive one in the band. A site that has no such form, as one that traps nothing, has no value. Two sites of a cell that give the same values, as where they lead to one form, count once. The methods share their sites, so they can agree on a difference that is only the sites' scatter, and the margin is only about one standard error of a difference. A random sample of defects was repeated, across some tens of amorphous oxides of In or Sn with various other cations. From each method's conduction edge, 136 levels lay on average 0.53 eV higher in r²SCAN than in the RPA with G₀W₀'s edge, and 0.38 higher in HSE06 (20 and 14% of G₀W₀'s gap). DD-PBE0's and HISS's differed from the RPA's by 2 and 4% of it (root mean squares), though their gaps are 19 and 23% wider. None of those was a one-electron level, or that of a hydroxyl's own search. Shallow forms may ionise in a larger cell. Nothing that this method gives for defects in this film has been checked against measurements. Against six measured amorphous oxides with Sn or Mg, HSE06's gaps were on average 31% too narrow, and HISS's and DD-PBE0's 12 and 15% off (root mean squares). What follows is of the same method in oxides of In, Ga and Zn alone. We found no measured thermodynamic level or formation energy of this defect in an amorphous film, so those and their trends with composition are unchecked. In crystalline ZnO, r²SCAN makes H on an O site a shallow donor, as is observed. Five of hydrogen's harmonic wavenumbers in crystalline ZnO and In₂O₃ were 5.3% from measured ones in r²SCAN (root mean square, with the stretches' anharmonicity taken out), which just misses our bar of 5%. This defect's two were 8% low and 5% high. HSE06's gap of amorphous InGaZnO₄ is 21% under measured ones, and DD-PBE0's and HISS's are 8 to 9% over."}], "members": [{"member": "Ga₂O₃, in cells of 180 atoms, cooled at 10 K/ps", "note": "Over 24 of 24 sites, with a standard error of about 0.08.", "r²SCAN": 4.13, "HSE06": 4.25, "DD-PBE0": 4.85, "HISS": 4.92, "HSE06, relaxed": 4.28}, {"member": "Ga:Sn = 1:1, in cells of 154 atoms, cooled at 30 K/ps", "note": "Over 6 of 6 sites, with a standard error of about 0.14.", "r²SCAN": 3.22, "HSE06": 3.26, "DD-PBE0": 3.71, "HISS": 3.89, "HSE06, relaxed": 3.32}, {"member": "SnO₂, in cells of 156 atoms, cooled at 30 K/ps", "note": "Over 12 of 12 sites, with a standard error of about 0.12.", "r²SCAN": 2.45, "HSE06": 2.38, "DD-PBE0": 2.74, "HISS": 2.99, "HSE06, relaxed": 2.44}], "agreement": {"margin": 0.2, "all methods": {"on_each_member's_sign": {"agree": 3, "disagree": 0}, "on_each_pair's_order": {"agree": 3, "disagree": 0}}, "HSE06 against r²SCAN": {"on_each_member's_sign": {"agree": 3, "disagree": 0}, "on_each_pair's_order": {"agree": 3, "disagree": 0}, "mean_difference": 0.03, "mean_absolute_difference_as_percent_of_the_mean_size": 2.3, "mean_absolute_difference_in_changes_between_members_as_percent_of_their_mean_size": 11.3}, "DD-PBE0 against r²SCAN": {"on_each_member's_sign": {"agree": 3, "disagree": 0}, "on_each_pair's_order": {"agree": 3, "disagree": 0}, "mean_difference": 0.5, "mean_absolute_difference_as_percent_of_the_mean_size": 15.3, "mean_absolute_difference_in_changes_between_members_as_percent_of_their_mean_size": 25.6}, "HISS against r²SCAN": {"on_each_member's_sign": {"agree": 3, "disagree": 0}, "on_each_pair's_order": {"agree": 3, "disagree": 0}, "mean_difference": 0.667, "mean_absolute_difference_as_percent_of_the_mean_size": 20.4, "mean_absolute_difference_in_changes_between_members_as_percent_of_their_mean_size": 14.9}, "HSE06, relaxed against r²SCAN": {"on_each_member's_sign": {"agree": 3, "disagree": 0}, "on_each_pair's_order": {"agree": 3, "disagree": 0}, "mean_difference": 0.08, "mean_absolute_difference_as_percent_of_the_mean_size": 2.7, "mean_absolute_difference_in_changes_between_members_as_percent_of_their_mean_size": 9.5}}}, {"quantity": "the mean over sites of the formation energy at charge −1, in eV", "methods_and_checks": [{"for": ["Ga₂O₃, in cells of 180 atoms, cooled at 10 K/ps"], "about": "Plane-wave PAW DFT, in periodic amorphous cells of about 72 metal atoms that a learned potential quenched and r²SCAN relaxed. r²SCAN found the structures, and the hybrids are single points there. DD-PBE0 has 1/ε∞ of exact exchange, and HISS is a double range-separated hybrid. \"HSE06, relaxed\" is no single point, but has each structure converged again in HSE06. At each charge DFT relaxed starting structures about the site, and for a full shell that stayed there a learned potential proposed more. The lowest form at the site was taken, which needn't be the lowest in the cell. Where hops were searched, it then settled, step by step, into any lower minimum that it reaches with its electrons kept, either over less than 0.2 eV or, if that minimum is no hop away, by a way no higher than its lowest hop. Values are for the settled form unless they say otherwise. Only forms with the H on metal were searched, and a hydroxyl beside trapped electrons may lie lower. Further electrons count as the defect's if a metal within 4.2 Å of the H has a good share of them, so their trap may be a new bond beside it. Some starts at −1 moved metals or an O by 1 to 3 Å to make room for one, and how fast such a form arises is unknown. The learned potential followed up only the first round of those starts, and only where that gave a new or lower form. A formation energy has the Fermi level at the conduction edge, counts O from ½O₂ and H from ½H₂ at rest, and has Kumagai and Oba's correction for a charge's images. A level (q/q′) is the Fermi level at which those charges tie. Levels are counted from the same method's conduction edge in the perfect cell, with its atoms at rest, so a negative one is in the gap and a positive one in the band. A site that has no such form, as one that traps nothing, has no value. Two sites of a cell that give the same values, as where they lead to one form, count once. The methods share their sites, so they can agree on a difference that is only the sites' scatter, and the margin is only about one standard error of a difference. From each method's conduction edge, 29 levels lay on average 0.57 eV higher in r²SCAN than in the RPA with G₀W₀'s edge, and 0.40 higher in HSE06 (19 and 14% of G₀W₀'s gap). DD-PBE0's and HISS's differed from the RPA's by 2 and 5% of it (root mean squares), though their gaps are 17% wider. In a larger sample r²SCAN's offset from the RPA was about 60% greater in Ga₂O₃ than in In-rich films, and HSE06's 35% (from seven and eight levels), so both probably understate a fall in levels with Ga. Shallow forms may ionise in a larger cell, and are commonest in films with little Ga. We found no measured thermodynamic level or formation energy of this defect in an amorphous film, so those and their trends with composition are unchecked. In crystalline ZnO, r²SCAN makes H on an O site a shallow donor, as is observed. Five of hydrogen's harmonic wavenumbers in crystalline ZnO and In₂O₃ were 5.3% from measured ones in r²SCAN (root mean square, with the stretches' anharmonicity taken out), which just misses our bar of 5%. This defect's two were 8% low and 5% high. HSE06's gap of amorphous InGaZnO₄ is 21% under measured ones, and DD-PBE0's and HISS's are 8 to 9% over."}, {"for": ["Ga:Sn = 1:1, in cells of 154 atoms, cooled at 30 K/ps", "SnO₂, in cells of 156 atoms, cooled at 30 K/ps"], "about": "Plane-wave PAW DFT, in periodic amorphous cells of 52 to 72 metal atoms that a learned potential quenched and r²SCAN relaxed. r²SCAN found the structures, and the hybrids are single points there. DD-PBE0 has 1/ε∞ of exact exchange, and HISS is a double range-separated hybrid. \"HSE06, relaxed\" is no single point, but has each structure converged again in HSE06. At each charge DFT relaxed starting structures about the site, and for a full shell that stayed there a learned potential proposed more. The lowest form at the site was taken, which needn't be the lowest in the cell. Where hops were searched, it then settled, step by step, into any lower minimum that it reaches with its electrons kept, either over less than 0.2 eV or, if that minimum is no hop away, by a way no higher than its lowest hop. Values are for the settled form unless they say otherwise. Only forms with the H on metal were searched, and a hydroxyl beside trapped electrons may lie lower, as one did by 1.1 eV in r²SCAN in a cell of amorphous SnO₂. Further electrons count as the defect's if a metal within 4.2 Å of the H has a good share of them, so their trap may be a new bond beside it. Some starts at −1 moved metals, an O or the H by 1 to 3 Å to make room for one, and how fast such a form arises is unknown. The learned potential followed up only the first round of those starts, and only where that gave a new or lower form. A formation energy has the Fermi level at the conduction edge, counts O from ½O₂ and H from ½H₂ at rest, and has Kumagai and Oba's correction for a charge's images. A level (q/q′) is the Fermi level at which those charges tie. Levels are counted from the same method's conduction edge in the perfect cell, with its atoms at rest, so a negative one is in the gap and a positive one in the band. A site that has no such form, as one that traps nothing, has no value. Two sites of a cell that give the same values, as where they lead to one form, count once. The methods share their sites, so they can agree on a difference that is only the sites' scatter, and the margin is only about one standard error of a difference. A random sample of defects was repeated, across some tens of amorphous oxides of In or Sn with various other cations. From each method's conduction edge, 136 levels lay on average 0.53 eV higher in r²SCAN than in the RPA with G₀W₀'s edge, and 0.38 higher in HSE06 (20 and 14% of G₀W₀'s gap). DD-PBE0's and HISS's differed from the RPA's by 2 and 4% of it (root mean squares), though their gaps are 19 and 23% wider. None of those was a one-electron level, or that of a hydroxyl's own search. Shallow forms may ionise in a larger cell. Nothing that this method gives for defects in this film has been checked against measurements. Against six measured amorphous oxides with Sn or Mg, HSE06's gaps were on average 31% too narrow, and HISS's and DD-PBE0's 12 and 15% off (root mean squares). What follows is of the same method in oxides of In, Ga and Zn alone. We found no measured thermodynamic level or formation energy of this defect in an amorphous film, so those and their trends with composition are unchecked. In crystalline ZnO, r²SCAN makes H on an O site a shallow donor, as is observed. Five of hydrogen's harmonic wavenumbers in crystalline ZnO and In₂O₃ were 5.3% from measured ones in r²SCAN (root mean square, with the stretches' anharmonicity taken out), which just misses our bar of 5%. This defect's two were 8% low and 5% high. HSE06's gap of amorphous InGaZnO₄ is 21% under measured ones, and DD-PBE0's and HISS's are 8 to 9% over."}], "members": [{"member": "Ga₂O₃, in cells of 180 atoms, cooled at 10 K/ps", "note": "Over 24 of 24 sites, with a standard error of about 0.09.", "r²SCAN": 4.63, "HSE06": 4.24, "DD-PBE0": 3.8, "HSE06, relaxed": 4.21}, {"member": "Ga:Sn = 1:1, in cells of 154 atoms, cooled at 30 K/ps", "note": "Over 6 of 6 sites, with a standard error of about 0.16. At 2 of those 6 sites it rests on a form that is shallow in r²SCAN, with a filled level over the conduction edge or within 0.3 eV of it, and half or more of such forms ionised in a larger cell of an In–Ga–Zn oxide.", "r²SCAN": 4.4, "HSE06": 4.04, "DD-PBE0": 3.68, "HISS": 4.06, "HSE06, relaxed": 3.98}, {"member": "SnO₂, in cells of 156 atoms, cooled at 30 K/ps", "note": "Over 12 of 12 sites, with a standard error of about 0.25. At 3 of the film's sites the form at charge −1 lies over 1 eV above another trap that its search found, and such sites raise the mean. At 6 of those 12 sites it rests on a form that is shallow in r²SCAN, with a filled level over the conduction edge or within 0.3 eV of it, and half or more of such forms ionised in a larger cell of an In–Ga–Zn oxide."}]}, {"quantity": "the mean over sites of the trapped electrons' Kohn–Sham level, where it's the highest filled one, at charge −1, from the conduction edge, in eV", "methods_and_checks": [{"for": ["Ga₂O₃, in cells of 180 atoms, cooled at 10 K/ps"], "about": "Plane-wave PAW DFT, in periodic amorphous cells of about 72 metal atoms that a learned potential quenched and r²SCAN relaxed. r²SCAN found the structures, and the hybrids are single points there. DD-PBE0 has 1/ε∞ of exact exchange, and HISS is a double range-separated hybrid. \"HSE06, relaxed\" is no single point, but has each structure converged again in HSE06. At each charge DFT relaxed starting structures about the site, and for a full shell that stayed there a learned potential proposed more. The lowest form at the site was taken, which needn't be the lowest in the cell. Where hops were searched, it then settled, step by step, into any lower minimum that it reaches with its electrons kept, either over less than 0.2 eV or, if that minimum is no hop away, by a way no higher than its lowest hop. Values are for the settled form unless they say otherwise. Only forms with the H on metal were searched, and a hydroxyl beside trapped electrons may lie lower. Further electrons count as the defect's if a metal within 4.2 Å of the H has a good share of them, so their trap may be a new bond beside it. Some starts at −1 moved metals or an O by 1 to 3 Å to make room for one, and how fast such a form arises is unknown. The learned potential followed up only the first round of those starts, and only where that gave a new or lower form. A formation energy has the Fermi level at the conduction edge, counts O from ½O₂ and H from ½H₂ at rest, and has Kumagai and Oba's correction for a charge's images. A level (q/q′) is the Fermi level at which those charges tie. Levels are counted from the same method's conduction edge in the perfect cell, with its atoms at rest, so a negative one is in the gap and a positive one in the band. A site that has no such form, as one that traps nothing, has no value. Two sites of a cell that give the same values, as where they lead to one form, count once. The methods share their sites, so they can agree on a difference that is only the sites' scatter, and the margin is only about one standard error of a difference. From each method's conduction edge, 29 levels lay on average 0.57 eV higher in r²SCAN than in the RPA with G₀W₀'s edge, and 0.40 higher in HSE06 (19 and 14% of G₀W₀'s gap). DD-PBE0's and HISS's differed from the RPA's by 2 and 5% of it (root mean squares), though their gaps are 17% wider. In a larger sample r²SCAN's offset from the RPA was about 60% greater in Ga₂O₃ than in In-rich films, and HSE06's 35% (from seven and eight levels), so both probably understate a fall in levels with Ga. Shallow forms may ionise in a larger cell, and are commonest in films with little Ga. We found no measured thermodynamic level or formation energy of this defect in an amorphous film, so those and their trends with composition are unchecked. In crystalline ZnO, r²SCAN makes H on an O site a shallow donor, as is observed. Five of hydrogen's harmonic wavenumbers in crystalline ZnO and In₂O₃ were 5.3% from measured ones in r²SCAN (root mean square, with the stretches' anharmonicity taken out), which just misses our bar of 5%. This defect's two were 8% low and 5% high. HSE06's gap of amorphous InGaZnO₄ is 21% under measured ones, and DD-PBE0's and HISS's are 8 to 9% over."}, {"for": ["Ga:Sn = 1:1, in cells of 154 atoms, cooled at 30 K/ps", "SnO₂, in cells of 156 atoms, cooled at 30 K/ps"], "about": "Plane-wave PAW DFT, in periodic amorphous cells of 52 to 72 metal atoms that a learned potential quenched and r²SCAN relaxed. r²SCAN found the structures, and the hybrids are single points there. DD-PBE0 has 1/ε∞ of exact exchange, and HISS is a double range-separated hybrid. \"HSE06, relaxed\" is no single point, but has each structure converged again in HSE06. At each charge DFT relaxed starting structures about the site, and for a full shell that stayed there a learned potential proposed more. The lowest form at the site was taken, which needn't be the lowest in the cell. Where hops were searched, it then settled, step by step, into any lower minimum that it reaches with its electrons kept, either over less than 0.2 eV or, if that minimum is no hop away, by a way no higher than its lowest hop. Values are for the settled form unless they say otherwise. Only forms with the H on metal were searched, and a hydroxyl beside trapped electrons may lie lower, as one did by 1.1 eV in r²SCAN in a cell of amorphous SnO₂. Further electrons count as the defect's if a metal within 4.2 Å of the H has a good share of them, so their trap may be a new bond beside it. Some starts at −1 moved metals, an O or the H by 1 to 3 Å to make room for one, and how fast such a form arises is unknown. The learned potential followed up only the first round of those starts, and only where that gave a new or lower form. A formation energy has the Fermi level at the conduction edge, counts O from ½O₂ and H from ½H₂ at rest, and has Kumagai and Oba's correction for a charge's images. A level (q/q′) is the Fermi level at which those charges tie. Levels are counted from the same method's conduction edge in the perfect cell, with its atoms at rest, so a negative one is in the gap and a positive one in the band. A site that has no such form, as one that traps nothing, has no value. Two sites of a cell that give the same values, as where they lead to one form, count once. The methods share their sites, so they can agree on a difference that is only the sites' scatter, and the margin is only about one standard error of a difference. A random sample of defects was repeated, across some tens of amorphous oxides of In or Sn with various other cations. From each method's conduction edge, 136 levels lay on average 0.53 eV higher in r²SCAN than in the RPA with G₀W₀'s edge, and 0.38 higher in HSE06 (20 and 14% of G₀W₀'s gap). DD-PBE0's and HISS's differed from the RPA's by 2 and 4% of it (root mean squares), though their gaps are 19 and 23% wider. None of those was a one-electron level, or that of a hydroxyl's own search. Shallow forms may ionise in a larger cell. Nothing that this method gives for defects in this film has been checked against measurements. Against six measured amorphous oxides with Sn or Mg, HSE06's gaps were on average 31% too narrow, and HISS's and DD-PBE0's 12 and 15% off (root mean squares). What follows is of the same method in oxides of In, Ga and Zn alone. We found no measured thermodynamic level or formation energy of this defect in an amorphous film, so those and their trends with composition are unchecked. In crystalline ZnO, r²SCAN makes H on an O site a shallow donor, as is observed. Five of hydrogen's harmonic wavenumbers in crystalline ZnO and In₂O₃ were 5.3% from measured ones in r²SCAN (root mean square, with the stretches' anharmonicity taken out), which just misses our bar of 5%. This defect's two were 8% low and 5% high. HSE06's gap of amorphous InGaZnO₄ is 21% under measured ones, and DD-PBE0's and HISS's are 8 to 9% over."}], "members": [{"member": "Ga₂O₃, in cells of 180 atoms, cooled at 10 K/ps", "note": "Over 23 of 24 sites, with a standard error of about 0.10. It leaves out any site whose level is buried in the valence band in one of these methods, and so may be too shallow.", "r²SCAN": -1.31, "HSE06": -2.07, "DD-PBE0": -3.22, "HISS": -2.77, "HSE06, relaxed": -2.09}, {"member": "Ga:Sn = 1:1, in cells of 154 atoms, cooled at 30 K/ps", "note": "Over 6 of 6 sites, with a standard error of about 0.13. It leaves out any site whose level is buried in the valence band in one of these methods, and so may be too shallow. At 2 of those 6 sites it rests on a form that is shallow in r²SCAN, with a filled level over the conduction edge or within 0.3 eV of it, and half or more of such forms ionised in a larger cell of an In–Ga–Zn oxide.", "r²SCAN": -0.42, "HSE06": -1.01, "DD-PBE0": -1.88, "HISS": -1.54, "HSE06, relaxed": -1.13}, {"member": "SnO₂, in cells of 156 atoms, cooled at 30 K/ps", "note": "Over 11 of 12 sites, with a standard error of about 0.14. It leaves out any site whose level is buried in the valence band in one of these methods, and so may be too shallow. At 6 of those 11 sites it rests on a form that is shallow in r²SCAN, with a filled level over the conduction edge or within 0.3 eV of it, and half or more of such forms ionised in a larger cell of an In–Ga–Zn oxide.", "r²SCAN": -0.15, "HSE06": -0.66, "DD-PBE0": -1.38, "HISS": -1.18, "HSE06, relaxed": -0.82}], "agreement": {"margin": 0.2, "all methods": {"on_each_member's_sign": {"agree": 2, "disagree": 0, "too_close_to_tell": 1}, "on_each_pair's_order": {"agree": 3, "disagree": 0}}, "HSE06 against r²SCAN": {"on_each_member's_sign": {"agree": 2, "disagree": 0, "too_close_to_tell": 1}, "on_each_pair's_order": {"agree": 3, "disagree": 0}, "mean_difference": -0.62, "mean_absolute_difference_as_percent_of_the_mean_size": 98.9, "mean_absolute_difference_in_changes_between_members_as_percent_of_their_mean_size": 21.6}, "DD-PBE0 against r²SCAN": {"on_each_member's_sign": {"agree": 2, "disagree": 0, "too_close_to_tell": 1}, "on_each_pair's_order": {"agree": 3, "disagree": 0}, "mean_difference": -1.53, "mean_absolute_difference_as_percent_of_the_mean_size": 244.7, "mean_absolute_difference_in_changes_between_members_as_percent_of_their_mean_size": 58.6}, "HISS against r²SCAN": {"on_each_member's_sign": {"agree": 2, "disagree": 0, "too_close_to_tell": 1}, "on_each_pair's_order": {"agree": 3, "disagree": 0}, "mean_difference": -1.2, "mean_absolute_difference_as_percent_of_the_mean_size": 192.0, "mean_absolute_difference_in_changes_between_members_as_percent_of_their_mean_size": 37.1}, "HSE06, relaxed against r²SCAN": {"on_each_member's_sign": {"agree": 2, "disagree": 0, "too_close_to_tell": 1}, "on_each_pair's_order": {"agree": 3, "disagree": 0}, "mean_difference": -0.72, "mean_absolute_difference_as_percent_of_the_mean_size": 114.9, "mean_absolute_difference_in_changes_between_members_as_percent_of_their_mean_size": 9.5}}}, {"quantity": "the mean over sites of the energy of filling the same site's vacancy from H₂, from charge 0 to +1, for each H and with electrons at the conduction edge, in eV", "methods_and_checks": [{"for": ["Ga₂O₃, in cells of 180 atoms, cooled at 10 K/ps"], "about": "Plane-wave PAW DFT, in periodic amorphous cells of about 72 metal atoms that a learned potential quenched and r²SCAN relaxed. r²SCAN found the structures, and the hybrids are single points there. DD-PBE0 has 1/ε∞ of exact exchange, and HISS is a double range-separated hybrid. \"HSE06, relaxed\" is no single point, but has each structure converged again in HSE06. At each charge DFT relaxed starting structures about the site, and for a full shell that stayed there a learned potential proposed more. The lowest form at the site was taken, which needn't be the lowest in the cell. Where hops were searched, it then settled, step by step, into any lower minimum that it reaches with its electrons kept, either over less than 0.2 eV or, if that minimum is no hop away, by a way no higher than its lowest hop. Values are for the settled form unless they say otherwise. Only forms with the H on metal were searched, and a hydroxyl beside trapped electrons may lie lower. Further electrons count as the defect's if a metal within 4.2 Å of the H has a good share of them, so their trap may be a new bond beside it. Some starts at −1 moved metals or an O by 1 to 3 Å to make room for one, and how fast such a form arises is unknown. The learned potential followed up only the first round of those starts, and only where that gave a new or lower form. A formation energy has the Fermi level at the conduction edge, counts O from ½O₂ and H from ½H₂ at rest, and has Kumagai and Oba's correction for a charge's images. A level (q/q′) is the Fermi level at which those charges tie. Levels are counted from the same method's conduction edge in the perfect cell, with its atoms at rest, so a negative one is in the gap and a positive one in the band. A site that has no such form, as one that traps nothing, has no value. Two sites of a cell that give the same values, as where they lead to one form, count once. The methods share their sites, so they can agree on a difference that is only the sites' scatter, and the margin is only about one standard error of a difference. From each method's conduction edge, 29 levels lay on average 0.57 eV higher in r²SCAN than in the RPA with G₀W₀'s edge, and 0.40 higher in HSE06 (19 and 14% of G₀W₀'s gap). DD-PBE0's and HISS's differed from the RPA's by 2 and 5% of it (root mean squares), though their gaps are 17% wider. In a larger sample r²SCAN's offset from the RPA was about 60% greater in Ga₂O₃ than in In-rich films, and HSE06's 35% (from seven and eight levels), so both probably understate a fall in levels with Ga. Shallow forms may ionise in a larger cell, and are commonest in films with little Ga. We found no measured thermodynamic level or formation energy of this defect in an amorphous film, so those and their trends with composition are unchecked. In crystalline ZnO, r²SCAN makes H on an O site a shallow donor, as is observed. Five of hydrogen's harmonic wavenumbers in crystalline ZnO and In₂O₃ were 5.3% from measured ones in r²SCAN (root mean square, with the stretches' anharmonicity taken out), which just misses our bar of 5%. This defect's two were 8% low and 5% high. HSE06's gap of amorphous InGaZnO₄ is 21% under measured ones, and DD-PBE0's and HISS's are 8 to 9% over."}, {"for": ["Ga:Sn = 1:1, in cells of 154 atoms, cooled at 30 K/ps", "SnO₂, in cells of 156 atoms, cooled at 30 K/ps"], "about": "Plane-wave PAW DFT, in periodic amorphous cells of 52 to 72 metal atoms that a learned potential quenched and r²SCAN relaxed. r²SCAN found the structures, and the hybrids are single points there. DD-PBE0 has 1/ε∞ of exact exchange, and HISS is a double range-separated hybrid. \"HSE06, relaxed\" is no single point, but has each structure converged again in HSE06. At each charge DFT relaxed starting structures about the site, and for a full shell that stayed there a learned potential proposed more. The lowest form at the site was taken, which needn't be the lowest in the cell. Where hops were searched, it then settled, step by step, into any lower minimum that it reaches with its electrons kept, either over less than 0.2 eV or, if that minimum is no hop away, by a way no higher than its lowest hop. Values are for the settled form unless they say otherwise. Only forms with the H on metal were searched, and a hydroxyl beside trapped electrons may lie lower, as one did by 1.1 eV in r²SCAN in a cell of amorphous SnO₂. Further electrons count as the defect's if a metal within 4.2 Å of the H has a good share of them, so their trap may be a new bond beside it. Some starts at −1 moved metals, an O or the H by 1 to 3 Å to make room for one, and how fast such a form arises is unknown. The learned potential followed up only the first round of those starts, and only where that gave a new or lower form. A formation energy has the Fermi level at the conduction edge, counts O from ½O₂ and H from ½H₂ at rest, and has Kumagai and Oba's correction for a charge's images. A level (q/q′) is the Fermi level at which those charges tie. Levels are counted from the same method's conduction edge in the perfect cell, with its atoms at rest, so a negative one is in the gap and a positive one in the band. A site that has no such form, as one that traps nothing, has no value. Two sites of a cell that give the same values, as where they lead to one form, count once. The methods share their sites, so they can agree on a difference that is only the sites' scatter, and the margin is only about one standard error of a difference. A random sample of defects was repeated, across some tens of amorphous oxides of In or Sn with various other cations. From each method's conduction edge, 136 levels lay on average 0.53 eV higher in r²SCAN than in the RPA with G₀W₀'s edge, and 0.38 higher in HSE06 (20 and 14% of G₀W₀'s gap). DD-PBE0's and HISS's differed from the RPA's by 2 and 4% of it (root mean squares), though their gaps are 19 and 23% wider. None of those was a one-electron level, or that of a hydroxyl's own search. Shallow forms may ionise in a larger cell. Nothing that this method gives for defects in this film has been checked against measurements. Against six measured amorphous oxides with Sn or Mg, HSE06's gaps were on average 31% too narrow, and HISS's and DD-PBE0's 12 and 15% off (root mean squares). What follows is of the same method in oxides of In, Ga and Zn alone. We found no measured thermodynamic level or formation energy of this defect in an amorphous film, so those and their trends with composition are unchecked. In crystalline ZnO, r²SCAN makes H on an O site a shallow donor, as is observed. Five of hydrogen's harmonic wavenumbers in crystalline ZnO and In₂O₃ were 5.3% from measured ones in r²SCAN (root mean square, with the stretches' anharmonicity taken out), which just misses our bar of 5%. This defect's two were 8% low and 5% high. HSE06's gap of amorphous InGaZnO₄ is 21% under measured ones, and DD-PBE0's and HISS's are 8 to 9% over."}], "members": [{"member": "Ga₂O₃, in cells of 180 atoms, cooled at 10 K/ps", "note": "Over 21 of 24 sites, with a standard error of about 0.08.", "r²SCAN": -0.06, "HSE06": 0.25, "DD-PBE0": 0.74, "HISS": 0.55, "HSE06, relaxed": 0.28}, {"member": "Ga:Sn = 1:1, in cells of 154 atoms, cooled at 30 K/ps", "note": "Over 6 of 6 sites, with a standard error of about 0.23.", "r²SCAN": -0.46, "HSE06": -0.22, "DD-PBE0": 0.17, "HISS": 0.04, "HSE06, relaxed": -0.15}, {"member": "SnO₂, in cells of 156 atoms, cooled at 30 K/ps", "note": "Over 9 of 12 sites, with a standard error of about 0.30.", "r²SCAN": -0.86, "HSE06": -0.69, "DD-PBE0": -0.38, "HISS": -0.53, "HSE06, relaxed": -0.63}], "agreement": {"margin": 0.43, "all methods": {"on_each_member's_sign": {"agree": 0, "disagree": 0, "too_close_to_tell": 3}, "on_each_pair's_order": {"agree": 1, "disagree": 0, "too_close_to_tell": 2}}, "HSE06 against r²SCAN": {"on_each_member's_sign": {"agree": 1, "disagree": 0, "too_close_to_tell": 2}, "on_each_pair's_order": {"agree": 1, "disagree": 0, "too_close_to_tell": 2}, "mean_difference": 0.24, "mean_absolute_difference_as_percent_of_the_mean_size": 52.2, "mean_absolute_difference_in_changes_between_members_as_percent_of_their_mean_size": 17.5}, "DD-PBE0 against r²SCAN": {"on_each_member's_sign": {"agree": 0, "disagree": 0, "too_close_to_tell": 3}, "on_each_pair's_order": {"agree": 1, "disagree": 0, "too_close_to_tell": 2}, "mean_difference": 0.637, "mean_absolute_difference_as_percent_of_the_mean_size": 138.4, "mean_absolute_difference_in_changes_between_members_as_percent_of_their_mean_size": 40.0}, "HISS against r²SCAN": {"on_each_member's_sign": {"agree": 1, "disagree": 0, "too_close_to_tell": 2}, "on_each_pair's_order": {"agree": 1, "disagree": 0, "too_close_to_tell": 2}, "mean_difference": 0.48, "mean_absolute_difference_as_percent_of_the_mean_size": 104.3, "mean_absolute_difference_in_changes_between_members_as_percent_of_their_mean_size": 35.0}, "HSE06, relaxed against r²SCAN": {"on_each_member's_sign": {"agree": 1, "disagree": 0, "too_close_to_tell": 2}, "on_each_pair's_order": {"agree": 1, "disagree": 0, "too_close_to_tell": 2}, "mean_difference": 0.293, "mean_absolute_difference_as_percent_of_the_mean_size": 63.8, "mean_absolute_difference_in_changes_between_members_as_percent_of_their_mean_size": 13.8}}}, {"quantity": "the mean over sites of the energy of filling the same site's vacancy from H₂, from charge +2 to +1, for each H and with electrons at the conduction edge, in eV", "methods_and_checks": [{"for": ["Ga₂O₃, in cells of 180 atoms, cooled at 10 K/ps"], "about": "Plane-wave PAW DFT, in periodic amorphous cells of about 72 metal atoms that a learned potential quenched and r²SCAN relaxed. r²SCAN found the structures, and the hybrids are single points there. DD-PBE0 has 1/ε∞ of exact exchange, and HISS is a double range-separated hybrid. \"HSE06, relaxed\" is no single point, but has each structure converged again in HSE06. At each charge DFT relaxed starting structures about the site, and for a full shell that stayed there a learned potential proposed more. The lowest form at the site was taken, which needn't be the lowest in the cell. Where hops were searched, it then settled, step by step, into any lower minimum that it reaches with its electrons kept, either over less than 0.2 eV or, if that minimum is no hop away, by a way no higher than its lowest hop. Values are for the settled form unless they say otherwise. Only forms with the H on metal were searched, and a hydroxyl beside trapped electrons may lie lower. Further electrons count as the defect's if a metal within 4.2 Å of the H has a good share of them, so their trap may be a new bond beside it. Some starts at −1 moved metals or an O by 1 to 3 Å to make room for one, and how fast such a form arises is unknown. The learned potential followed up only the first round of those starts, and only where that gave a new or lower form. A formation energy has the Fermi level at the conduction edge, counts O from ½O₂ and H from ½H₂ at rest, and has Kumagai and Oba's correction for a charge's images. A level (q/q′) is the Fermi level at which those charges tie. Levels are counted from the same method's conduction edge in the perfect cell, with its atoms at rest, so a negative one is in the gap and a positive one in the band. A site that has no such form, as one that traps nothing, has no value. Two sites of a cell that give the same values, as where they lead to one form, count once. The methods share their sites, so they can agree on a difference that is only the sites' scatter, and the margin is only about one standard error of a difference. From each method's conduction edge, 29 levels lay on average 0.57 eV higher in r²SCAN than in the RPA with G₀W₀'s edge, and 0.40 higher in HSE06 (19 and 14% of G₀W₀'s gap). DD-PBE0's and HISS's differed from the RPA's by 2 and 5% of it (root mean squares), though their gaps are 17% wider. In a larger sample r²SCAN's offset from the RPA was about 60% greater in Ga₂O₃ than in In-rich films, and HSE06's 35% (from seven and eight levels), so both probably understate a fall in levels with Ga. Shallow forms may ionise in a larger cell, and are commonest in films with little Ga. We found no measured thermodynamic level or formation energy of this defect in an amorphous film, so those and their trends with composition are unchecked. In crystalline ZnO, r²SCAN makes H on an O site a shallow donor, as is observed. Five of hydrogen's harmonic wavenumbers in crystalline ZnO and In₂O₃ were 5.3% from measured ones in r²SCAN (root mean square, with the stretches' anharmonicity taken out), which just misses our bar of 5%. This defect's two were 8% low and 5% high. HSE06's gap of amorphous InGaZnO₄ is 21% under measured ones, and DD-PBE0's and HISS's are 8 to 9% over."}, {"for": ["Ga:Sn = 1:1, in cells of 154 atoms, cooled at 30 K/ps", "SnO₂, in cells of 156 atoms, cooled at 30 K/ps"], "about": "Plane-wave PAW DFT, in periodic amorphous cells of 52 to 72 metal atoms that a learned potential quenched and r²SCAN relaxed. r²SCAN found the structures, and the hybrids are single points there. DD-PBE0 has 1/ε∞ of exact exchange, and HISS is a double range-separated hybrid. \"HSE06, relaxed\" is no single point, but has each structure converged again in HSE06. At each charge DFT relaxed starting structures about the site, and for a full shell that stayed there a learned potential proposed more. The lowest form at the site was taken, which needn't be the lowest in the cell. Where hops were searched, it then settled, step by step, into any lower minimum that it reaches with its electrons kept, either over less than 0.2 eV or, if that minimum is no hop away, by a way no higher than its lowest hop. Values are for the settled form unless they say otherwise. Only forms with the H on metal were searched, and a hydroxyl beside trapped electrons may lie lower, as one did by 1.1 eV in r²SCAN in a cell of amorphous SnO₂. Further electrons count as the defect's if a metal within 4.2 Å of the H has a good share of them, so their trap may be a new bond beside it. Some starts at −1 moved metals, an O or the H by 1 to 3 Å to make room for one, and how fast such a form arises is unknown. The learned potential followed up only the first round of those starts, and only where that gave a new or lower form. A formation energy has the Fermi level at the conduction edge, counts O from ½O₂ and H from ½H₂ at rest, and has Kumagai and Oba's correction for a charge's images. A level (q/q′) is the Fermi level at which those charges tie. Levels are counted from the same method's conduction edge in the perfect cell, with its atoms at rest, so a negative one is in the gap and a positive one in the band. A site that has no such form, as one that traps nothing, has no value. Two sites of a cell that give the same values, as where they lead to one form, count once. The methods share their sites, so they can agree on a difference that is only the sites' scatter, and the margin is only about one standard error of a difference. A random sample of defects was repeated, across some tens of amorphous oxides of In or Sn with various other cations. From each method's conduction edge, 136 levels lay on average 0.53 eV higher in r²SCAN than in the RPA with G₀W₀'s edge, and 0.38 higher in HSE06 (20 and 14% of G₀W₀'s gap). DD-PBE0's and HISS's differed from the RPA's by 2 and 4% of it (root mean squares), though their gaps are 19 and 23% wider. None of those was a one-electron level, or that of a hydroxyl's own search. Shallow forms may ionise in a larger cell. Nothing that this method gives for defects in this film has been checked against measurements. Against six measured amorphous oxides with Sn or Mg, HSE06's gaps were on average 31% too narrow, and HISS's and DD-PBE0's 12 and 15% off (root mean squares). What follows is of the same method in oxides of In, Ga and Zn alone. We found no measured thermodynamic level or formation energy of this defect in an amorphous film, so those and their trends with composition are unchecked. In crystalline ZnO, r²SCAN makes H on an O site a shallow donor, as is observed. Five of hydrogen's harmonic wavenumbers in crystalline ZnO and In₂O₃ were 5.3% from measured ones in r²SCAN (root mean square, with the stretches' anharmonicity taken out), which just misses our bar of 5%. This defect's two were 8% low and 5% high. HSE06's gap of amorphous InGaZnO₄ is 21% under measured ones, and DD-PBE0's and HISS's are 8 to 9% over."}], "members": [{"member": "Ga₂O₃, in cells of 180 atoms, cooled at 10 K/ps", "note": "Over 20 of 24 sites, with a standard error of about 0.11.", "r²SCAN": -1.06, "HSE06": -1.26, "DD-PBE0": -1.82, "HISS": -1.71, "HSE06, relaxed": -1.29}, {"member": "Ga:Sn = 1:1, in cells of 154 atoms, cooled at 30 K/ps", "note": "Over 6 of 6 sites, with a standard error of about 0.27.", "r²SCAN": -0.37, "HSE06": -0.48, "DD-PBE0": -0.92, "HISS": -0.93, "HSE06, relaxed": -0.53}, {"member": "SnO₂, in cells of 156 atoms, cooled at 30 K/ps", "note": "Over 7 of 12 sites, with a standard error of about 0.22.", "r²SCAN": 0.34, "HSE06": 0.18, "DD-PBE0": -0.18, "HISS": -0.39, "HSE06, relaxed": 0.12}], "agreement": {"margin": 0.38, "all methods": {"on_each_member's_sign": {"agree": 1, "disagree": 0, "too_close_to_tell": 2}, "on_each_pair's_order": {"agree": 3, "disagree": 0}}, "HSE06 against r²SCAN": {"on_each_member's_sign": {"agree": 1, "disagree": 0, "too_close_to_tell": 2}, "on_each_pair's_order": {"agree": 3, "disagree": 0}, "mean_difference": -0.157, "mean_absolute_difference_as_percent_of_the_mean_size": 26.6, "mean_absolute_difference_in_changes_between_members_as_percent_of_their_mean_size": 6.4}, "DD-PBE0 against r²SCAN": {"on_each_member's_sign": {"agree": 1, "disagree": 0, "too_close_to_tell": 2}, "on_each_pair's_order": {"agree": 3, "disagree": 0}, "mean_difference": -0.61, "mean_absolute_difference_as_percent_of_the_mean_size": 103.4, "mean_absolute_difference_in_changes_between_members_as_percent_of_their_mean_size": 17.1}, "HISS against r²SCAN": {"on_each_member's_sign": {"agree": 1, "disagree": 0, "too_close_to_tell": 2}, "on_each_pair's_order": {"agree": 3, "disagree": 0}, "mean_difference": -0.647, "mean_absolute_difference_as_percent_of_the_mean_size": 109.6, "mean_absolute_difference_in_changes_between_members_as_percent_of_their_mean_size": 12.1}, "HSE06, relaxed against r²SCAN": {"on_each_member's_sign": {"agree": 1, "disagree": 0, "too_close_to_tell": 2}, "on_each_pair's_order": {"agree": 3, "disagree": 0}, "mean_difference": -0.203, "mean_absolute_difference_as_percent_of_the_mean_size": 34.5, "mean_absolute_difference_in_changes_between_members_as_percent_of_their_mean_size": 5.0}}}, {"quantity": "the mean over sites of the barrier of the lowest hop found at charge +1 (from H on metal to a hydroxyl), in eV", "methods_and_checks": [{"for": ["Ga₂O₃, in cells of 180 atoms, cooled at 10 K/ps"], "about": "Plane-wave PAW DFT, in periodic amorphous cells of about 72 metal atoms that a learned potential quenched and r²SCAN relaxed. r²SCAN found the structures, and the hybrids are single points there. DD-PBE0 has 1/ε∞ of exact exchange, and HISS is a double range-separated hybrid. \"HSE06, relaxed\" is no single point, but has each structure converged again in HSE06. At each charge DFT relaxed starting structures about the site, and for a full shell that stayed there a learned potential proposed more. The lowest form at the site was taken, which needn't be the lowest in the cell. Where hops were searched, it then settled, step by step, into any lower minimum that it reaches with its electrons kept, either over less than 0.2 eV or, if that minimum is no hop away, by a way no higher than its lowest hop. Values are for the settled form unless they say otherwise. Only forms with the H on metal were searched, and a hydroxyl beside trapped electrons may lie lower. Further electrons count as the defect's if a metal within 4.2 Å of the H has a good share of them, so their trap may be a new bond beside it. Some starts at −1 moved metals or an O by 1 to 3 Å to make room for one, and how fast such a form arises is unknown. The learned potential followed up only the first round of those starts, and only where that gave a new or lower form. A hop moves an O or H by over 1.5 Å to another site, or changes what an H is bonded to. It keeps any trapped electrons at every minimum and saddle on its way, and in r²SCAN has a barrier back of at least 0.15 eV. Its barrier is r²SCAN's highest saddle over the start, with no zero-point energy or correction for images. Where it has several, those within 0.1 eV of that one were tested too, and some lower ones, as where its prefactor is large. Its rate adds the waiting time over any of them that lengthens the wait by a quarter or more in some method. An untested one may still be the slowest. A rate is along that one way, and counts no time in any minimum but the start. A hop's end may fall further. A single hop may be undone, so these aren't the activation energies of diffusion. A hop is a site's lowest of its sort in r²SCAN, even where the defect would sooner ionise. A site has no value where none of that sort was converged, and may have none where its search suggests a lower one, so those that have one needn't be typical. Nor has it one in a method in which the hop is shallow, with a filled level at its start or a counted saddle over the conduction edge or within 0.3 eV of it. Two sites of a cell that give the same values, as where they lead to one form, count once. The methods share their sites, so they can agree on a difference that is only the sites' scatter, and the margin is only about one standard error of a difference. Against the RPA at the same structures, 36 barriers of defects with H were on average 12% lower in r²SCAN, and 7 to 8% in HSE06 and DD-PBE0, while HISS's scattered by 12%. For 24 of bare vacancies, the root mean square difference was 5% in HSE06 and DD-PBE0, 10% in r²SCAN and 14% in HISS. Converged again in cells eight times as large, in r²SCAN at the lower cutoff, 61 barriers moved by 0.10 eV (root mean square; 12% of their mean), and most where the defect rearranges the film widely. Nine more had saddles whose filled level lay over r²SCAN's conduction edge or within 0.3 eV of it, and at least four of those ionised. Even with their electrons kept at the defect, the nine fell by 25% on average (17% in HSE06 at those structures), and two by over 75%. We found no measured barrier or rate that is known to be this defect's, so these values are unchecked. Models of films' anneals and transistors' drift that were built on like calculations have missed their tests against measurements."}, {"for": ["Ga:Sn = 1:1, in cells of 154 atoms, cooled at 30 K/ps", "SnO₂, in cells of 156 atoms, cooled at 30 K/ps"], "about": "Plane-wave PAW DFT, in periodic amorphous cells of 52 to 72 metal atoms that a learned potential quenched and r²SCAN relaxed. r²SCAN found the structures, and the hybrids are single points there. DD-PBE0 has 1/ε∞ of exact exchange, and HISS is a double range-separated hybrid. \"HSE06, relaxed\" is no single point, but has each structure converged again in HSE06. At each charge DFT relaxed starting structures about the site, and for a full shell that stayed there a learned potential proposed more. The lowest form at the site was taken, which needn't be the lowest in the cell. Where hops were searched, it then settled, step by step, into any lower minimum that it reaches with its electrons kept, either over less than 0.2 eV or, if that minimum is no hop away, by a way no higher than its lowest hop. Values are for the settled form unless they say otherwise. Only forms with the H on metal were searched, and a hydroxyl beside trapped electrons may lie lower, as one did by 1.1 eV in r²SCAN in a cell of amorphous SnO₂. Further electrons count as the defect's if a metal within 4.2 Å of the H has a good share of them, so their trap may be a new bond beside it. Some starts at −1 moved metals, an O or the H by 1 to 3 Å to make room for one, and how fast such a form arises is unknown. The learned potential followed up only the first round of those starts, and only where that gave a new or lower form. A hop moves an O or H by over 1.5 Å to another site, or changes what an H is bonded to. It keeps any trapped electrons at every minimum and saddle on its way, and in r²SCAN has a barrier back of at least 0.15 eV. Its barrier is r²SCAN's highest saddle over the start, with no zero-point energy or correction for images. Where it has several, those within 0.1 eV of that one were tested too, and some lower ones, as where its prefactor is large. Its rate adds the waiting time over any of them that lengthens the wait by a quarter or more in some method. An untested one may still be the slowest. A rate is along that one way, and counts no time in any minimum but the start. A hop's end may fall further. A single hop may be undone, so these aren't the activation energies of diffusion. A hop is a site's lowest of its sort in r²SCAN, even where the defect would sooner ionise. A site has no value where none of that sort was converged, and may have none where its search suggests a lower one, so those that have one needn't be typical. Nor has it one in a method in which the hop is shallow, with a filled level at its start or a counted saddle over the conduction edge or within 0.3 eV of it. Two sites of a cell that give the same values, as where they lead to one form, count once. The methods share their sites, so they can agree on a difference that is only the sites' scatter, and the margin is only about one standard error of a difference. A random sample of defects was repeated, across some tens of amorphous oxides of In or Sn with various other cations. Against the RPA at the same structures, 227 barriers differed by 14% of their mean in r²SCAN, 8% in HSE06, 7% in DD-PBE0 and 18% in HISS (root mean squares). On average r²SCAN's were 7% lower, and HISS's 7% higher. The following tests are of the same methods in amorphous In–Ga–Zn oxides, and not in this film. Converged again in cells eight times as large, in r²SCAN at the lower cutoff, 61 barriers moved by 0.10 eV (root mean square; 12% of their mean), and most where the defect rearranges the film widely. Nine more had saddles whose filled level lay over r²SCAN's conduction edge or within 0.3 eV of it, and at least four of those ionised. Even with their electrons kept at the defect, the nine fell by 25% on average (17% in HSE06 at those structures), and two by over 75%. Nothing that this method gives for defects in this film has been checked against measurements. Against six measured amorphous oxides with Sn or Mg, HSE06's gaps were on average 31% too narrow, and HISS's and DD-PBE0's 12 and 15% off (root mean squares). What follows is of the same method in oxides of In, Ga and Zn alone. We found no measured barrier or rate that is known to be this defect's, so these values are unchecked. Models of films' anneals and transistors' drift that were built on like calculations have missed their tests against measurements."}], "members": [{"member": "Ga₂O₃, in cells of 180 atoms, cooled at 10 K/ps", "note": "Over 24 of 24 sites, with a standard error of about 0.07.", "r²SCAN": 1.36, "HSE06": 1.38, "DD-PBE0": 1.43, "HISS": 1.54, "HSE06, relaxed": 1.38}, {"member": "Ga:Sn = 1:1, in cells of 154 atoms, cooled at 30 K/ps", "note": "Over 5 of 6 sites, with a standard error of about 0.10.", "r²SCAN": 1.13, "HSE06": 1.14, "DD-PBE0": 1.18, "HISS": 1.33, "HSE06, relaxed": 1.13}, {"member": "SnO₂, in cells of 156 atoms, cooled at 30 K/ps", "note": "Over 9 of 12 sites, with a standard error of about 0.14. In r²SCAN the defect would probably ionise first at 4 of them.", "r²SCAN": 0.77, "HSE06": 0.75, "DD-PBE0": 0.76, "HISS": 0.87, "HSE06, relaxed": 0.75}], "agreement": {"margin": 0.2, "all methods": {"on_each_member's_sign": {"agree": 3, "disagree": 0}, "on_each_pair's_order": {"agree": 3, "disagree": 0}}, "HSE06 against r²SCAN": {"on_each_member's_sign": {"agree": 3, "disagree": 0}, "on_each_pair's_order": {"agree": 3, "disagree": 0}, "mean_difference": 0.00333, "mean_absolute_difference_as_percent_of_the_mean_size": 1.5, "mean_absolute_difference_in_changes_between_members_as_percent_of_their_mean_size": 6.8}, "DD-PBE0 against r²SCAN": {"on_each_member's_sign": {"agree": 3, "disagree": 0}, "on_each_pair's_order": {"agree": 3, "disagree": 0}, "mean_difference": 0.0367, "mean_absolute_difference_as_percent_of_the_mean_size": 4.0, "mean_absolute_difference_in_changes_between_members_as_percent_of_their_mean_size": 13.6}, "HISS against r²SCAN": {"on_each_member's_sign": {"agree": 3, "disagree": 0}, "on_each_pair's_order": {"agree": 3, "disagree": 0}, "mean_difference": 0.16, "mean_absolute_difference_as_percent_of_the_mean_size": 14.7, "mean_absolute_difference_in_changes_between_members_as_percent_of_their_mean_size": 16.9}, "HSE06, relaxed against r²SCAN": {"on_each_member's_sign": {"agree": 3, "disagree": 0}, "on_each_pair's_order": {"agree": 3, "disagree": 0}, "mean_difference": 0.0, "mean_absolute_difference_as_percent_of_the_mean_size": 1.2, "mean_absolute_difference_in_changes_between_members_as_percent_of_their_mean_size": 6.8}}}, {"quantity": "the mean over sites of log10 of the rate per second of the lowest hop found at charge +1 (from H on metal to a hydroxyl), at 400 °C", "methods_and_checks": [{"for": ["Ga₂O₃, in cells of 180 atoms, cooled at 10 K/ps"], "about": "Plane-wave PAW DFT, in periodic amorphous cells of about 72 metal atoms that a learned potential quenched and r²SCAN relaxed. r²SCAN found the structures, and the hybrids are single points there. DD-PBE0 has 1/ε∞ of exact exchange, and HISS is a double range-separated hybrid. \"HSE06, relaxed\" is no single point, but has each structure converged again in HSE06. At each charge DFT relaxed starting structures about the site, and for a full shell that stayed there a learned potential proposed more. The lowest form at the site was taken, which needn't be the lowest in the cell. Where hops were searched, it then settled, step by step, into any lower minimum that it reaches with its electrons kept, either over less than 0.2 eV or, if that minimum is no hop away, by a way no higher than its lowest hop. Values are for the settled form unless they say otherwise. Only forms with the H on metal were searched, and a hydroxyl beside trapped electrons may lie lower. Further electrons count as the defect's if a metal within 4.2 Å of the H has a good share of them, so their trap may be a new bond beside it. Some starts at −1 moved metals or an O by 1 to 3 Å to make room for one, and how fast such a form arises is unknown. The learned potential followed up only the first round of those starts, and only where that gave a new or lower form. A hop moves an O or H by over 1.5 Å to another site, or changes what an H is bonded to. It keeps any trapped electrons at every minimum and saddle on its way, and in r²SCAN has a barrier back of at least 0.15 eV. Its barrier is r²SCAN's highest saddle over the start, with no zero-point energy or correction for images. Where it has several, those within 0.1 eV of that one were tested too, and some lower ones, as where its prefactor is large. Its rate adds the waiting time over any of them that lengthens the wait by a quarter or more in some method. An untested one may still be the slowest. A rate is along that one way, and counts no time in any minimum but the start. A hop's end may fall further. A single hop may be undone, so these aren't the activation energies of diffusion. A hop is a site's lowest of its sort in r²SCAN, even where the defect would sooner ionise. A site has no value where none of that sort was converged, and may have none where its search suggests a lower one, so those that have one needn't be typical. Nor has it one in a method in which the hop is shallow, with a filled level at its start or a counted saddle over the conduction edge or within 0.3 eV of it. Rates are from harmonic transition-state theory with quantum modes and no thermal expansion, times Skodje and Truhlar's tunnelling factor for a parabolic barrier. A prefactor is one saddle's rate divided by exp(−barrier/kT), so it includes the zero-point energy, which the barrier leaves out. Every method's rate has r²SCAN's prefactor, in which any other mode within 15 cm⁻¹ of zero counts as 15. Two sites of a cell that give the same values, as where they lead to one form, count once. The methods share their sites, so they can agree on a difference that is only the sites' scatter, and the margin is only about one standard error of a difference. Against the RPA at the same structures, 36 barriers of defects with H were on average 12% lower in r²SCAN, and 7 to 8% in HSE06 and DD-PBE0, while HISS's scattered by 12%. For 24 of bare vacancies, the root mean square difference was 5% in HSE06 and DD-PBE0, 10% in r²SCAN and 14% in HISS. Converged again in cells eight times as large, in r²SCAN at the lower cutoff, 61 barriers moved by 0.10 eV (root mean square; 12% of their mean), and most where the defect rearranges the film widely. Nine more had saddles whose filled level lay over r²SCAN's conduction edge or within 0.3 eV of it, and at least four of those ionised. Even with their electrons kept at the defect, the nine fell by 25% on average (17% in HSE06 at those structures), and two by over 75%. We found no measured barrier or rate that is known to be this defect's, so these values are unchecked. Models of films' anneals and transistors' drift that were built on like calculations have missed their tests against measurements."}, {"for": ["Ga:Sn = 1:1, in cells of 154 atoms, cooled at 30 K/ps", "SnO₂, in cells of 156 atoms, cooled at 30 K/ps"], "about": "Plane-wave PAW DFT, in periodic amorphous cells of 52 to 72 metal atoms that a learned potential quenched and r²SCAN relaxed. r²SCAN found the structures, and the hybrids are single points there. DD-PBE0 has 1/ε∞ of exact exchange, and HISS is a double range-separated hybrid. \"HSE06, relaxed\" is no single point, but has each structure converged again in HSE06. At each charge DFT relaxed starting structures about the site, and for a full shell that stayed there a learned potential proposed more. The lowest form at the site was taken, which needn't be the lowest in the cell. Where hops were searched, it then settled, step by step, into any lower minimum that it reaches with its electrons kept, either over less than 0.2 eV or, if that minimum is no hop away, by a way no higher than its lowest hop. Values are for the settled form unless they say otherwise. Only forms with the H on metal were searched, and a hydroxyl beside trapped electrons may lie lower, as one did by 1.1 eV in r²SCAN in a cell of amorphous SnO₂. Further electrons count as the defect's if a metal within 4.2 Å of the H has a good share of them, so their trap may be a new bond beside it. Some starts at −1 moved metals, an O or the H by 1 to 3 Å to make room for one, and how fast such a form arises is unknown. The learned potential followed up only the first round of those starts, and only where that gave a new or lower form. A hop moves an O or H by over 1.5 Å to another site, or changes what an H is bonded to. It keeps any trapped electrons at every minimum and saddle on its way, and in r²SCAN has a barrier back of at least 0.15 eV. Its barrier is r²SCAN's highest saddle over the start, with no zero-point energy or correction for images. Where it has several, those within 0.1 eV of that one were tested too, and some lower ones, as where its prefactor is large. Its rate adds the waiting time over any of them that lengthens the wait by a quarter or more in some method. An untested one may still be the slowest. A rate is along that one way, and counts no time in any minimum but the start. A hop's end may fall further. A single hop may be undone, so these aren't the activation energies of diffusion. A hop is a site's lowest of its sort in r²SCAN, even where the defect would sooner ionise. A site has no value where none of that sort was converged, and may have none where its search suggests a lower one, so those that have one needn't be typical. Nor has it one in a method in which the hop is shallow, with a filled level at its start or a counted saddle over the conduction edge or within 0.3 eV of it. Rates are from harmonic transition-state theory with quantum modes and no thermal expansion, times Skodje and Truhlar's tunnelling factor for a parabolic barrier. A prefactor is one saddle's rate divided by exp(−barrier/kT), so it includes the zero-point energy, which the barrier leaves out. Every method's rate has r²SCAN's prefactor, in which any other mode within 15 cm⁻¹ of zero counts as 15. Two sites of a cell that give the same values, as where they lead to one form, count once. The methods share their sites, so they can agree on a difference that is only the sites' scatter, and the margin is only about one standard error of a difference. A random sample of defects was repeated, across some tens of amorphous oxides of In or Sn with various other cations. Against the RPA at the same structures, 227 barriers differed by 14% of their mean in r²SCAN, 8% in HSE06, 7% in DD-PBE0 and 18% in HISS (root mean squares). On average r²SCAN's were 7% lower, and HISS's 7% higher. The following tests are of the same methods in amorphous In–Ga–Zn oxides, and not in this film. Converged again in cells eight times as large, in r²SCAN at the lower cutoff, 61 barriers moved by 0.10 eV (root mean square; 12% of their mean), and most where the defect rearranges the film widely. Nine more had saddles whose filled level lay over r²SCAN's conduction edge or within 0.3 eV of it, and at least four of those ionised. Even with their electrons kept at the defect, the nine fell by 25% on average (17% in HSE06 at those structures), and two by over 75%. Nothing that this method gives for defects in this film has been checked against measurements. Against six measured amorphous oxides with Sn or Mg, HSE06's gaps were on average 31% too narrow, and HISS's and DD-PBE0's 12 and 15% off (root mean squares). What follows is of the same method in oxides of In, Ga and Zn alone. We found no measured barrier or rate that is known to be this defect's, so these values are unchecked. Models of films' anneals and transistors' drift that were built on like calculations have missed their tests against measurements."}], "members": [{"member": "Ga₂O₃, in cells of 180 atoms, cooled at 10 K/ps", "note": "Over 23 of 24 sites, with a standard error of about 0.52.", "r²SCAN": 3.5, "HSE06": 3.3, "DD-PBE0": 2.9, "HISS": 2.2, "HSE06, relaxed": 3.3}, {"member": "Ga:Sn = 1:1, in cells of 154 atoms, cooled at 30 K/ps", "note": "Over 5 of 6 sites, with a standard error of about 0.66.", "r²SCAN": 5.2, "HSE06": 5.1, "DD-PBE0": 4.8, "HISS": 3.7, "HSE06, relaxed": 5.2}, {"member": "SnO₂, in cells of 156 atoms, cooled at 30 K/ps", "note": "Over 9 of 12 sites, with a standard error of about 0.82. In r²SCAN the defect would probably ionise first at 4 of them. At 1 of the 12 sites the hop is too fast for the theory in some method, and the mean takes its formula's rate all the same, up to kT/h.", "r²SCAN": 8.0, "HSE06": 8.1, "DD-PBE0": 8.0, "HISS": 7.2, "HSE06, relaxed": 8.1}], "agreement": {"margin": 1.16, "all methods": {"on_each_member's_sign": {"agree": 3, "disagree": 0}, "on_each_pair's_order": {"agree": 3, "disagree": 0}}, "HSE06 against r²SCAN": {"on_each_member's_sign": {"agree": 3, "disagree": 0}, "on_each_pair's_order": {"agree": 3, "disagree": 0}, "mean_difference": -0.0667, "mean_absolute_difference_as_percent_of_the_mean_size": 2.4, "mean_absolute_difference_in_changes_between_members_as_percent_of_their_mean_size": 6.7}, "DD-PBE0 against r²SCAN": {"on_each_member's_sign": {"agree": 3, "disagree": 0}, "on_each_pair's_order": {"agree": 3, "disagree": 0}, "mean_difference": -0.333, "mean_absolute_difference_as_percent_of_the_mean_size": 6.0, "mean_absolute_difference_in_changes_between_members_as_percent_of_their_mean_size": 13.3}, "HISS against r²SCAN": {"on_each_member's_sign": {"agree": 3, "disagree": 0}, "on_each_pair's_order": {"agree": 3, "disagree": 0}, "mean_difference": -1.2, "mean_absolute_difference_as_percent_of_the_mean_size": 21.6, "mean_absolute_difference_in_changes_between_members_as_percent_of_their_mean_size": 15.6}, "HSE06, relaxed against r²SCAN": {"on_each_member's_sign": {"agree": 3, "disagree": 0}, "on_each_pair's_order": {"agree": 3, "disagree": 0}, "mean_difference": -0.0333, "mean_absolute_difference_as_percent_of_the_mean_size": 1.8, "mean_absolute_difference_in_changes_between_members_as_percent_of_their_mean_size": 6.7}}}, {"quantity": "the mean over sites of the barrier of the lowest hop found at charge +1 (H moves among the metals), in eV", "methods_and_checks": [{"for": ["Ga₂O₃, in cells of 180 atoms, cooled at 10 K/ps"], "about": "Plane-wave PAW DFT, in periodic amorphous cells of about 72 metal atoms that a learned potential quenched and r²SCAN relaxed. r²SCAN found the structures, and the hybrids are single points there. DD-PBE0 has 1/ε∞ of exact exchange, and HISS is a double range-separated hybrid. \"HSE06, relaxed\" is no single point, but has each structure converged again in HSE06. At each charge DFT relaxed starting structures about the site, and for a full shell that stayed there a learned potential proposed more. The lowest form at the site was taken, which needn't be the lowest in the cell. Where hops were searched, it then settled, step by step, into any lower minimum that it reaches with its electrons kept, either over less than 0.2 eV or, if that minimum is no hop away, by a way no higher than its lowest hop. Values are for the settled form unless they say otherwise. Only forms with the H on metal were searched, and a hydroxyl beside trapped electrons may lie lower. Further electrons count as the defect's if a metal within 4.2 Å of the H has a good share of them, so their trap may be a new bond beside it. Some starts at −1 moved metals or an O by 1 to 3 Å to make room for one, and how fast such a form arises is unknown. The learned potential followed up only the first round of those starts, and only where that gave a new or lower form. A hop moves an O or H by over 1.5 Å to another site, or changes what an H is bonded to. It keeps any trapped electrons at every minimum and saddle on its way, and in r²SCAN has a barrier back of at least 0.15 eV. Its barrier is r²SCAN's highest saddle over the start, with no zero-point energy or correction for images. Where it has several, those within 0.1 eV of that one were tested too, and some lower ones, as where its prefactor is large. Its rate adds the waiting time over any of them that lengthens the wait by a quarter or more in some method. An untested one may still be the slowest. A rate is along that one way, and counts no time in any minimum but the start. A hop's end may fall further. A single hop may be undone, so these aren't the activation energies of diffusion. A hop is a site's lowest of its sort in r²SCAN, even where the defect would sooner ionise. A site has no value where none of that sort was converged, and may have none where its search suggests a lower one, so those that have one needn't be typical. Nor has it one in a method in which the hop is shallow, with a filled level at its start or a counted saddle over the conduction edge or within 0.3 eV of it. Two sites of a cell that give the same values, as where they lead to one form, count once. The methods share their sites, so they can agree on a difference that is only the sites' scatter, and the margin is only about one standard error of a difference. Against the RPA at the same structures, 36 barriers of defects with H were on average 12% lower in r²SCAN, and 7 to 8% in HSE06 and DD-PBE0, while HISS's scattered by 12%. For 24 of bare vacancies, the root mean square difference was 5% in HSE06 and DD-PBE0, 10% in r²SCAN and 14% in HISS. Converged again in cells eight times as large, in r²SCAN at the lower cutoff, 61 barriers moved by 0.10 eV (root mean square; 12% of their mean), and most where the defect rearranges the film widely. Nine more had saddles whose filled level lay over r²SCAN's conduction edge or within 0.3 eV of it, and at least four of those ionised. Even with their electrons kept at the defect, the nine fell by 25% on average (17% in HSE06 at those structures), and two by over 75%. We found no measured barrier or rate that is known to be this defect's, so these values are unchecked. Models of films' anneals and transistors' drift that were built on like calculations have missed their tests against measurements."}, {"for": ["SnO₂, in cells of 156 atoms, cooled at 30 K/ps"], "about": "Plane-wave PAW DFT, in periodic amorphous cells of 52 to 72 metal atoms that a learned potential quenched and r²SCAN relaxed. r²SCAN found the structures, and the hybrids are single points there. DD-PBE0 has 1/ε∞ of exact exchange, and HISS is a double range-separated hybrid. \"HSE06, relaxed\" is no single point, but has each structure converged again in HSE06. At each charge DFT relaxed starting structures about the site, and for a full shell that stayed there a learned potential proposed more. The lowest form at the site was taken, which needn't be the lowest in the cell. Where hops were searched, it then settled, step by step, into any lower minimum that it reaches with its electrons kept, either over less than 0.2 eV or, if that minimum is no hop away, by a way no higher than its lowest hop. Values are for the settled form unless they say otherwise. Only forms with the H on metal were searched, and a hydroxyl beside trapped electrons may lie lower, as one did by 1.1 eV in r²SCAN in a cell of amorphous SnO₂. Further electrons count as the defect's if a metal within 4.2 Å of the H has a good share of them, so their trap may be a new bond beside it. Some starts at −1 moved metals, an O or the H by 1 to 3 Å to make room for one, and how fast such a form arises is unknown. The learned potential followed up only the first round of those starts, and only where that gave a new or lower form. A hop moves an O or H by over 1.5 Å to another site, or changes what an H is bonded to. It keeps any trapped electrons at every minimum and saddle on its way, and in r²SCAN has a barrier back of at least 0.15 eV. Its barrier is r²SCAN's highest saddle over the start, with no zero-point energy or correction for images. Where it has several, those within 0.1 eV of that one were tested too, and some lower ones, as where its prefactor is large. Its rate adds the waiting time over any of them that lengthens the wait by a quarter or more in some method. An untested one may still be the slowest. A rate is along that one way, and counts no time in any minimum but the start. A hop's end may fall further. A single hop may be undone, so these aren't the activation energies of diffusion. A hop is a site's lowest of its sort in r²SCAN, even where the defect would sooner ionise. A site has no value where none of that sort was converged, and may have none where its search suggests a lower one, so those that have one needn't be typical. Nor has it one in a method in which the hop is shallow, with a filled level at its start or a counted saddle over the conduction edge or within 0.3 eV of it. Two sites of a cell that give the same values, as where they lead to one form, count once. The methods share their sites, so they can agree on a difference that is only the sites' scatter, and the margin is only about one standard error of a difference. A random sample of defects was repeated, across some tens of amorphous oxides of In or Sn with various other cations. Against the RPA at the same structures, 227 barriers differed by 14% of their mean in r²SCAN, 8% in HSE06, 7% in DD-PBE0 and 18% in HISS (root mean squares). On average r²SCAN's were 7% lower, and HISS's 7% higher. The following tests are of the same methods in amorphous In–Ga–Zn oxides, and not in this film. Converged again in cells eight times as large, in r²SCAN at the lower cutoff, 61 barriers moved by 0.10 eV (root mean square; 12% of their mean), and most where the defect rearranges the film widely. Nine more had saddles whose filled level lay over r²SCAN's conduction edge or within 0.3 eV of it, and at least four of those ionised. Even with their electrons kept at the defect, the nine fell by 25% on average (17% in HSE06 at those structures), and two by over 75%. Nothing that this method gives for defects in this film has been checked against measurements. Against six measured amorphous oxides with Sn or Mg, HSE06's gaps were on average 31% too narrow, and HISS's and DD-PBE0's 12 and 15% off (root mean squares). What follows is of the same method in oxides of In, Ga and Zn alone. We found no measured barrier or rate that is known to be this defect's, so these values are unchecked. Models of films' anneals and transistors' drift that were built on like calculations have missed their tests against measurements."}], "members": [{"member": "Ga₂O₃, in cells of 180 atoms, cooled at 10 K/ps", "note": "Over 21 of 24 sites, with a standard error of about 0.13.", "r²SCAN": 1.61, "HSE06": 1.63, "DD-PBE0": 1.66, "HISS": 1.75, "HSE06, relaxed": 1.64}, {"member": "SnO₂, in cells of 156 atoms, cooled at 30 K/ps", "note": "Over 6 of 12 sites, with a standard error of about 0.36. In r²SCAN the defect would probably ionise first at 2 of them.", "r²SCAN": 1.53, "HSE06": 1.58, "DD-PBE0": 1.59, "HISS": 1.74, "HSE06, relaxed": 1.57}], "agreement": {"margin": 0.51, "all methods": {"on_each_member's_sign": {"agree": 2, "disagree": 0}, "on_each_pair's_order": {"agree": 0, "disagree": 0, "too_close_to_tell": 1}}, "HSE06 against r²SCAN": {"on_each_member's_sign": {"agree": 2, "disagree": 0}, "on_each_pair's_order": {"agree": 0, "disagree": 0, "too_close_to_tell": 1}, "mean_difference": 0.035, "mean_absolute_difference_as_percent_of_the_mean_size": 2.2, "mean_absolute_difference_in_changes_between_members_as_percent_of_their_mean_size": null}, "DD-PBE0 against r²SCAN": {"on_each_member's_sign": {"agree": 2, "disagree": 0}, "on_each_pair's_order": {"agree": 0, "disagree": 0, "too_close_to_tell": 1}, "mean_difference": 0.055, "mean_absolute_difference_as_percent_of_the_mean_size": 3.5, "mean_absolute_difference_in_changes_between_members_as_percent_of_their_mean_size": null}, "HISS against r²SCAN": {"on_each_member's_sign": {"agree": 2, "disagree": 0}, "on_each_pair's_order": {"agree": 0, "disagree": 0, "too_close_to_tell": 1}, "mean_difference": 0.175, "mean_absolute_difference_as_percent_of_the_mean_size": 11.1, "mean_absolute_difference_in_changes_between_members_as_percent_of_their_mean_size": null}, "HSE06, relaxed against r²SCAN": {"on_each_member's_sign": {"agree": 2, "disagree": 0}, "on_each_pair's_order": {"agree": 0, "disagree": 0, "too_close_to_tell": 1}, "mean_difference": 0.035, "mean_absolute_difference_as_percent_of_the_mean_size": 2.2, "mean_absolute_difference_in_changes_between_members_as_percent_of_their_mean_size": null}}}, {"quantity": "the mean over sites of log10 of the rate per second of the lowest hop found at charge +1 (H moves among the metals), at 400 °C", "methods_and_checks": [{"for": ["Ga₂O₃, in cells of 180 atoms, cooled at 10 K/ps"], "about": "Plane-wave PAW DFT, in periodic amorphous cells of about 72 metal atoms that a learned potential quenched and r²SCAN relaxed. r²SCAN found the structures, and the hybrids are single points there. DD-PBE0 has 1/ε∞ of exact exchange, and HISS is a double range-separated hybrid. \"HSE06, relaxed\" is no single point, but has each structure converged again in HSE06. At each charge DFT relaxed starting structures about the site, and for a full shell that stayed there a learned potential proposed more. The lowest form at the site was taken, which needn't be the lowest in the cell. Where hops were searched, it then settled, step by step, into any lower minimum that it reaches with its electrons kept, either over less than 0.2 eV or, if that minimum is no hop away, by a way no higher than its lowest hop. Values are for the settled form unless they say otherwise. Only forms with the H on metal were searched, and a hydroxyl beside trapped electrons may lie lower. Further electrons count as the defect's if a metal within 4.2 Å of the H has a good share of them, so their trap may be a new bond beside it. Some starts at −1 moved metals or an O by 1 to 3 Å to make room for one, and how fast such a form arises is unknown. The learned potential followed up only the first round of those starts, and only where that gave a new or lower form. A hop moves an O or H by over 1.5 Å to another site, or changes what an H is bonded to. It keeps any trapped electrons at every minimum and saddle on its way, and in r²SCAN has a barrier back of at least 0.15 eV. Its barrier is r²SCAN's highest saddle over the start, with no zero-point energy or correction for images. Where it has several, those within 0.1 eV of that one were tested too, and some lower ones, as where its prefactor is large. Its rate adds the waiting time over any of them that lengthens the wait by a quarter or more in some method. An untested one may still be the slowest. A rate is along that one way, and counts no time in any minimum but the start. A hop's end may fall further. A single hop may be undone, so these aren't the activation energies of diffusion. A hop is a site's lowest of its sort in r²SCAN, even where the defect would sooner ionise. A site has no value where none of that sort was converged, and may have none where its search suggests a lower one, so those that have one needn't be typical. Nor has it one in a method in which the hop is shallow, with a filled level at its start or a counted saddle over the conduction edge or within 0.3 eV of it. Rates are from harmonic transition-state theory with quantum modes and no thermal expansion, times Skodje and Truhlar's tunnelling factor for a parabolic barrier. A prefactor is one saddle's rate divided by exp(−barrier/kT), so it includes the zero-point energy, which the barrier leaves out. Every method's rate has r²SCAN's prefactor, in which any other mode within 15 cm⁻¹ of zero counts as 15. Two sites of a cell that give the same values, as where they lead to one form, count once. The methods share their sites, so they can agree on a difference that is only the sites' scatter, and the margin is only about one standard error of a difference. Against the RPA at the same structures, 36 barriers of defects with H were on average 12% lower in r²SCAN, and 7 to 8% in HSE06 and DD-PBE0, while HISS's scattered by 12%. For 24 of bare vacancies, the root mean square difference was 5% in HSE06 and DD-PBE0, 10% in r²SCAN and 14% in HISS. Converged again in cells eight times as large, in r²SCAN at the lower cutoff, 61 barriers moved by 0.10 eV (root mean square; 12% of their mean), and most where the defect rearranges the film widely. Nine more had saddles whose filled level lay over r²SCAN's conduction edge or within 0.3 eV of it, and at least four of those ionised. Even with their electrons kept at the defect, the nine fell by 25% on average (17% in HSE06 at those structures), and two by over 75%. We found no measured barrier or rate that is known to be this defect's, so these values are unchecked. Models of films' anneals and transistors' drift that were built on like calculations have missed their tests against measurements."}, {"for": ["SnO₂, in cells of 156 atoms, cooled at 30 K/ps"], "about": "Plane-wave PAW DFT, in periodic amorphous cells of 52 to 72 metal atoms that a learned potential quenched and r²SCAN relaxed. r²SCAN found the structures, and the hybrids are single points there. DD-PBE0 has 1/ε∞ of exact exchange, and HISS is a double range-separated hybrid. \"HSE06, relaxed\" is no single point, but has each structure converged again in HSE06. At each charge DFT relaxed starting structures about the site, and for a full shell that stayed there a learned potential proposed more. The lowest form at the site was taken, which needn't be the lowest in the cell. Where hops were searched, it then settled, step by step, into any lower minimum that it reaches with its electrons kept, either over less than 0.2 eV or, if that minimum is no hop away, by a way no higher than its lowest hop. Values are for the settled form unless they say otherwise. Only forms with the H on metal were searched, and a hydroxyl beside trapped electrons may lie lower, as one did by 1.1 eV in r²SCAN in a cell of amorphous SnO₂. Further electrons count as the defect's if a metal within 4.2 Å of the H has a good share of them, so their trap may be a new bond beside it. Some starts at −1 moved metals, an O or the H by 1 to 3 Å to make room for one, and how fast such a form arises is unknown. The learned potential followed up only the first round of those starts, and only where that gave a new or lower form. A hop moves an O or H by over 1.5 Å to another site, or changes what an H is bonded to. It keeps any trapped electrons at every minimum and saddle on its way, and in r²SCAN has a barrier back of at least 0.15 eV. Its barrier is r²SCAN's highest saddle over the start, with no zero-point energy or correction for images. Where it has several, those within 0.1 eV of that one were tested too, and some lower ones, as where its prefactor is large. Its rate adds the waiting time over any of them that lengthens the wait by a quarter or more in some method. An untested one may still be the slowest. A rate is along that one way, and counts no time in any minimum but the start. A hop's end may fall further. A single hop may be undone, so these aren't the activation energies of diffusion. A hop is a site's lowest of its sort in r²SCAN, even where the defect would sooner ionise. A site has no value where none of that sort was converged, and may have none where its search suggests a lower one, so those that have one needn't be typical. Nor has it one in a method in which the hop is shallow, with a filled level at its start or a counted saddle over the conduction edge or within 0.3 eV of it. Rates are from harmonic transition-state theory with quantum modes and no thermal expansion, times Skodje and Truhlar's tunnelling factor for a parabolic barrier. A prefactor is one saddle's rate divided by exp(−barrier/kT), so it includes the zero-point energy, which the barrier leaves out. Every method's rate has r²SCAN's prefactor, in which any other mode within 15 cm⁻¹ of zero counts as 15. Two sites of a cell that give the same values, as where they lead to one form, count once. The methods share their sites, so they can agree on a difference that is only the sites' scatter, and the margin is only about one standard error of a difference. A random sample of defects was repeated, across some tens of amorphous oxides of In or Sn with various other cations. Against the RPA at the same structures, 227 barriers differed by 14% of their mean in r²SCAN, 8% in HSE06, 7% in DD-PBE0 and 18% in HISS (root mean squares). On average r²SCAN's were 7% lower, and HISS's 7% higher. The following tests are of the same methods in amorphous In–Ga–Zn oxides, and not in this film. Converged again in cells eight times as large, in r²SCAN at the lower cutoff, 61 barriers moved by 0.10 eV (root mean square; 12% of their mean), and most where the defect rearranges the film widely. Nine more had saddles whose filled level lay over r²SCAN's conduction edge or within 0.3 eV of it, and at least four of those ionised. Even with their electrons kept at the defect, the nine fell by 25% on average (17% in HSE06 at those structures), and two by over 75%. Nothing that this method gives for defects in this film has been checked against measurements. Against six measured amorphous oxides with Sn or Mg, HSE06's gaps were on average 31% too narrow, and HISS's and DD-PBE0's 12 and 15% off (root mean squares). What follows is of the same method in oxides of In, Ga and Zn alone. We found no measured barrier or rate that is known to be this defect's, so these values are unchecked. Models of films' anneals and transistors' drift that were built on like calculations have missed their tests against measurements."}], "members": [{"member": "Ga₂O₃, in cells of 180 atoms, cooled at 10 K/ps", "note": "Over 21 of 24 sites, with a standard error of about 0.86.", "r²SCAN": 1.4, "HSE06": 1.3, "DD-PBE0": 1.1, "HISS": 0.4, "HSE06, relaxed": 1.3}, {"member": "SnO₂, in cells of 156 atoms, cooled at 30 K/ps", "note": "Over 6 of 12 sites, with a standard error of about 2.74. In r²SCAN the defect would probably ionise first at 2 of them.", "r²SCAN": 2.1, "HSE06": 1.8, "DD-PBE0": 1.7, "HISS": 0.5, "HSE06, relaxed": 1.8}], "agreement": {"margin": 3.87, "all methods": {"on_each_member's_sign": {"agree": 0, "disagree": 0, "too_close_to_tell": 2}, "on_each_pair's_order": {"agree": 0, "disagree": 0, "too_close_to_tell": 1}}, "HSE06 against r²SCAN": {"on_each_member's_sign": {"agree": 0, "disagree": 0, "too_close_to_tell": 2}, "on_each_pair's_order": {"agree": 0, "disagree": 0, "too_close_to_tell": 1}, "mean_difference": -0.2, "mean_absolute_difference_as_percent_of_the_mean_size": null, "mean_absolute_difference_in_changes_between_members_as_percent_of_their_mean_size": null}, "DD-PBE0 against r²SCAN": {"on_each_member's_sign": {"agree": 0, "disagree": 0, "too_close_to_tell": 2}, "on_each_pair's_order": {"agree": 0, "disagree": 0, "too_close_to_tell": 1}, "mean_difference": -0.35, "mean_absolute_difference_as_percent_of_the_mean_size": null, "mean_absolute_difference_in_changes_between_members_as_percent_of_their_mean_size": null}, "HISS against r²SCAN": {"on_each_member's_sign": {"agree": 0, "disagree": 0, "too_close_to_tell": 2}, "on_each_pair's_order": {"agree": 0, "disagree": 0, "too_close_to_tell": 1}, "mean_difference": -1.3, "mean_absolute_difference_as_percent_of_the_mean_size": null, "mean_absolute_difference_in_changes_between_members_as_percent_of_their_mean_size": null}, "HSE06, relaxed against r²SCAN": {"on_each_member's_sign": {"agree": 0, "disagree": 0, "too_close_to_tell": 2}, "on_each_pair's_order": {"agree": 0, "disagree": 0, "too_close_to_tell": 1}, "mean_difference": -0.2, "mean_absolute_difference_as_percent_of_the_mean_size": null, "mean_absolute_difference_in_changes_between_members_as_percent_of_their_mean_size": null}}}]}